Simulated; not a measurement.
{"material": "Hf in Ru at 550 K", "family": "solutes at the grain boundaries of liners, plugs and other chip metals", "design": {"metal": "Ru", "solute": "Hf", "kelvin": 550}, "subject": "A solute's segregation to high-angle grain boundaries of a metal", "method": "The DFT code: r²SCAN with PAW at 420 eV and Gaussian smearing of 0.2 eV, extrapolated to none, with spin where the host is Co, and a starting spin on solutes that may keep one. One solute lies in a crystal of 96 to 128 atoms, or at one of three high-angle boundaries in a periodic bicrystal of 80 to 112. The learned potential PET-OMat (or PET-MAD, for Ti, and for O and F in Co, Mo and W) picks up to four sites at each, and DFT relaxes them. The boundaries' widths, the harmonic vibrations and the thermal expansion come from such a potential. White and Coghlan's isotherm combines the sites. Each energy is corrected, from DFT's stress, for the strain that the cell would release if the grain could swell or the boundary widen. The boundary's stiffness is the potential's.", "check_against_measurements": {"summary": "No usable free energy of one solute was found measured in any of these metals, so the checks are on others. On fourteen pairs in Cu, Ni, Al, Pt and Nb, the change between two solutes was 0.28 eV off, against 0.46 for predicting no change, and on ten in Fe it was 0.55 against 0.35, mostly since P and S were 1.1 and 0.7 eV too strong, with nearly every large change in the right direction. The measured values were about 0.6 of ours, so the error grows with the strength. Four pairs in hcp metals were checked, which is too few for a verdict. Ca and Y in Mg (−0.37 and −0.25 eV) were near the −0.32 and −0.27 that we derived from single boundaries' profiles (Mouhib 2024, whose own value from the peak is about −0.16, and Robson 2016). Co and Cr in Zr were too strong by 1.2 and 0.5 eV, against tracer diffusion's −0.07 and 0 (Corvalán Moya 2007), and the cause is unchecked. In an as-grown Ru film, which needn't be at equilibrium, one impurity that segregates in our calculation wasn't enriched at the boundaries (Wang and co-workers). Nothing checks the deepest site or the added volume, and the clean boundaries' energies, which the reports print, failed a check against hot metals, by threefold in W and Mo.", "properties": {"free energy of segregation to the boundaries": {"bar": "unchecked", "least_change_taken_as_resolved": "0.7 eV"}}, "failed": {"a clean boundary's energy": "an error in a change of 0.60 in the logarithm, against a bar of 0.30 and 0.50 for predicting no change"}}, "limits": "Three ordered boundaries stand for a polycrystal's. The sites fill independently, so solutes neither attract nor repel one another, beyond their own images 5 to 10 Å away. Whether the solute would dissolve or precipitate isn't tested. A site is set aside if the boundary rebuilds around it and stays so without the solute. In the small cell one grain can slide about 1 Å towards a solute. Such sites are kept, and their number is rough. A solute with no preference comes out near −0.05 eV, since the sites that are counted can make several monolayers. The boundaries in Ti, hcp Co and Au include twins or other boundaries of low energy, since some that are more general rebuild in the potential. r²SCAN in the DFT code gives hcp Co a fault of −75 mJ/m², against a measured 27 (Korner 1983), and magnetises Pd, which is held nonmagnetic here. The causes are unchecked. A solute with spin starts from one state in each cell, and no lower one is sought. In test cells of non-magnetic metals, of which only Cu's had a grain boundary, other starts lowered none by more than 0.13 eV, except Co in Au (0.7 eV). At the twist boundaries of Ti and hcp Co, the k-mesh lacks some of the cell's symmetry along its long axis, which the DFT code may warn of. The effect wasn't measured.", "values": [{"property": "volume that one dissolved atom adds", "value": 6.282, "unit": "Å³"}, {"property": "free energy of segregation to the boundaries", "value": -0.532, "unit": "eV"}, {"property": "segregation energy at the deepest site that was calculated", "value": -0.791, "unit": "eV"}], "free_energy_of_segregation_eV_by_kelvin": {"400": -0.531, "500": -0.531, "600": -0.533, "700": -0.535, "800": -0.537, "900": -0.539}, "report": "Ru is hcp here, with a = 2.704 Å, c = 4.262 Å and a bulk modulus of 339 GPa.\nIn the grain, Hf (in place of one Ru, 12 neighbours at 2.71–2.76 Å and the next at 3.77) changes the volume by +6.28 Å³, or +47% of one Ru atom's. The learned potential PET-OMat relaxed that cell, and r²SCAN relaxed it further.\nThe energy to move one Hf from the grain to each site, without vibrations, so that a negative one attracts it. The learned potential PET-OMat picked and first relaxed these sites, and r²SCAN in the DFT code relaxed them further wherever its forces asked for that. A site's number names a place in that clean boundary, and is the same for every solute in this metal. Its count can take in other sites that are nearly alike.\n  Σ7(21-30) tilt, clean 1.90 J/m² at 0 K:\n    -0.79 eV, counted as 6.6 sites/nm² (in place of one Ru, 0.3 Å from site 2, 10 neighbours at 2.61–2.97 Å and the next at 3.30)\n    -0.19 eV, counted as 6.6 sites/nm² (in place of one Ru, 0.2 Å from site 3, 12 neighbours at 2.47–3.38 Å and the next at 3.65)\n    -0.19 eV, counted as 6.6 sites/nm² (in place of one Ru, 0.2 Å from site 6, 12 neighbours at 2.60–3.01 Å and the next at 3.64)\n  (11-22) twin, clean 0.77 J/m² at 0 K:\n    -0.42 eV, counted as 8.5 sites/nm² (in place of one Ru, 0.1 Å from site 3, with like sites only 2.65 Å apart, 12 neighbours at 2.68–2.81 Å and the next at 3.71)\n    -0.10 eV, counted as 16.9 sites/nm² (in place of one Ru, 0.1 Å from site 1, with like sites only 2.50 Å apart, 11 neighbours at 2.56–2.82 Å and the next at 3.57)\n    -0.06 eV, counted as 16.9 sites/nm² (in place of one Ru, 0.0 Å from site 2, with like sites only 2.65 Å apart, 12 neighbours at 2.68–2.79 Å and the next at 3.71)\n  Σ7(0001) twist, clean 1.19 J/m² at 0 K:\n    -0.59 eV, counted as 4.5 sites/nm² (in place of one Ru, 0.1 Å from site 4, 13 neighbours at 2.63–3.23 Å and the next at 3.80)\n    -0.56 eV, counted as 6.8 sites/nm² (in place of one Ru, 0.1 Å from site 3, 13 neighbours at 2.53–3.29 Å and the next at 3.73)\n    -0.55 eV, counted as 18.1 sites/nm² (in place of one Ru, 0.1 Å from site 6, 13 neighbours at 2.54–3.29 Å and the next at 3.77)\n    Sites set aside, since the metal stayed rebuilt in the potential once the solute was gone: 1.\nTo the three boundaries together, at 550 K and a quarter of a monolayer, the free energy of segregation is -0.53 eV. It would be -0.58 without the vibrations and thermal expansion, which are the learned potential's, on the structures that it relaxed.", "cells": [{"cell": "clean grain", "k_mesh": [5, 5, 5], "energy_eV": -565507.420461315, "stress_GPa": [[-0.1759, 0.0, -0.0], [0.0, -0.1759, -0.0], [-0.0, -0.0, -0.1115]], "total_site_moment_bohr_magnetons": 0.0, "start_made_by": "the ideal lattice", "start_angstrom": {"symbols": ["Ru", "Ru", "Ru", "Ru", "Ru", "Ru", "Ru", "Ru", "Ru", "Ru", "Ru", "Ru", "Ru", "Ru", "Ru", "Ru", "Ru", "Ru", "Ru", "Ru", "Ru", "Ru", "Ru", "Ru", "Ru", "Ru", "Ru", "Ru", "Ru", "Ru", "Ru", "Ru", "Ru", "Ru", "Ru", "Ru", "Ru", "Ru", "Ru", "Ru", "Ru", "Ru", "Ru", "Ru", "Ru", "Ru", "Ru", "Ru", "Ru", "Ru", "Ru", "Ru", "Ru", "Ru", "Ru", "Ru", "Ru", "Ru", "Ru", "Ru", "Ru", "Ru", "Ru", "Ru", "Ru", "Ru", "Ru", "Ru", "Ru", "Ru", "Ru", "Ru", "Ru", "Ru", "Ru", "Ru", "Ru", "Ru", "Ru", "Ru", "Ru", "Ru", "Ru", "Ru", "Ru", "Ru", "Ru", "Ru", "Ru", "Ru", "Ru", "Ru", "Ru", "Ru", "Ru", "Ru"], "cell": [[10.8148, 0.0, 0.0], [-5.4074, 9.365892, 0.0], [0.0, 0.0, 12.7848]], "positions": [[0.0, 0.0, 0.0], [0.0, 1.560982, 2.1308], [0.0, 0.0, 4.2616], [0.0, 1.560982, 6.3924], [0.0, 0.0, 8.5232], [0.0, 1.560982, 10.654], [-1.35185, 2.341473, 0.0], [-1.35185, 3.902455, 2.1308], [-1.35185, 2.341473, 4.2616], [-1.35185, 3.902455, 6.3924], [-1.35185, 2.341473, 8.5232], [-1.35185, 3.902455, 10.654], [-2.7037, 4.682946, 0.0], [-2.7037, 6.243928, 2.1308], [-2.7037, 4.682946, 4.2616], [-2.7037, 6.243928, 6.3924], [-2.7037, 4.682946, 8.5232], [-2.7037, 6.243928, 10.654], [-4.05555, 7.024419, 0.0], [-4.05555, 8.585401, 2.1308], [-4.05555, 7.024419, 4.2616], [-4.05555, 8.585401, 6.3924], [-4.05555, 7.024419, 8.5232], [-4.05555, 8.585401, 10.654], [2.7037, 0.0, 0.0], [2.7037, 1.560982, 2.1308], [2.7037, 0.0, 4.2616], [2.7037, 1.560982, 6.3924], [2.7037, 0.0, 8.5232], [2.7037, 1.560982, 10.654], [1.35185, 2.341473, 0.0], [1.35185, 3.902455, 2.1308], [1.35185, 2.341473, 4.2616], [1.35185, 3.902455, 6.3924], [1.35185, 2.341473, 8.5232], [1.35185, 3.902455, 10.654], [0.0, 4.682946, 0.0], [0.0, 6.243928, 2.1308], [0.0, 4.682946, 4.2616], [0.0, 6.243928, 6.3924], [0.0, 4.682946, 8.5232], [0.0, 6.243928, 10.654], [-1.35185, 7.024419, 0.0], [-1.35185, 8.585401, 2.1308], [-1.35185, 7.024419, 4.2616], [-1.35185, 8.585401, 6.3924], [-1.35185, 7.024419, 8.5232], [-1.35185, 8.585401, 10.654], [5.4074, 0.0, 0.0], [5.4074, 1.560982, 2.1308], [5.4074, 0.0, 4.2616], [5.4074, 1.560982, 6.3924], [5.4074, 0.0, 8.5232], [5.4074, 1.560982, 10.654], [4.05555, 2.341473, 0.0], [4.05555, 3.902455, 2.1308], [4.05555, 2.341473, 4.2616], [4.05555, 3.902455, 6.3924], [4.05555, 2.341473, 8.5232], [4.05555, 3.902455, 10.654], [2.7037, 4.682946, 0.0], [2.7037, 6.243928, 2.1308], [2.7037, 4.682946, 4.2616], [2.7037, 6.243928, 6.3924], [2.7037, 4.682946, 8.5232], [2.7037, 6.243928, 10.654], [1.35185, 7.024419, 0.0], [1.35185, 8.585401, 2.1308], [1.35185, 7.024419, 4.2616], [1.35185, 8.585401, 6.3924], [1.35185, 7.024419, 8.5232], [1.35185, 8.585401, 10.654], [8.1111, 0.0, 0.0], [8.1111, 1.560982, 2.1308], [8.1111, 0.0, 4.2616], [8.1111, 1.560982, 6.3924], [8.1111, 0.0, 8.5232], [8.1111, 1.560982, 10.654], [6.75925, 2.341473, 0.0], [6.75925, 3.902455, 2.1308], [6.75925, 2.341473, 4.2616], [6.75925, 3.902455, 6.3924], [6.75925, 2.341473, 8.5232], [6.75925, 3.902455, 10.654], [5.4074, 4.682946, 0.0], [5.4074, 6.243928, 2.1308], [5.4074, 4.682946, 4.2616], [5.4074, 6.243928, 6.3924], [5.4074, 4.682946, 8.5232], [5.4074, 6.243928, 10.654], [4.05555, 7.024419, 0.0], [4.05555, 8.585401, 2.1308], [4.05555, 7.024419, 4.2616], [4.05555, 8.585401, 6.3924], [4.05555, 7.024419, 8.5232], [4.05555, 8.585401, 10.654]]}, "relaxed_by_dft_angstrom": {"symbols": ["Ru", "Ru", "Ru", "Ru", "Ru", "Ru", "Ru", "Ru", "Ru", "Ru", "Ru", "Ru", "Ru", "Ru", "Ru", "Ru", "Ru", "Ru", "Ru", "Ru", "Ru", "Ru", "Ru", "Ru", "Ru", "Ru", "Ru", "Ru", "Ru", "Ru", "Ru", "Ru", "Ru", "Ru", "Ru", "Ru", "Ru", "Ru", "Ru", "Ru", "Ru", "Ru", "Ru", "Ru", "Ru", "Ru", "Ru", "Ru", "Ru", "Ru", "Ru", "Ru", "Ru", "Ru", "Ru", "Ru", "Ru", "Ru", "Ru", "Ru", "Ru", "Ru", "Ru", "Ru", "Ru", "Ru", "Ru", "Ru", "Ru", "Ru", "Ru", "Ru", "Ru", "Ru", "Ru", "Ru", "Ru", "Ru", "Ru", "Ru", "Ru", "Ru", "Ru", "Ru", "Ru", "Ru", "Ru", "Ru", "Ru", "Ru", "Ru", "Ru", "Ru", "Ru", "Ru", "Ru"], "cell": [[10.8148, 0.0, 0.0], [-5.4074, 9.365892, 0.0], [0.0, 0.0, 12.7848]], "positions": [[-0.0, -0.0, -0.0], [0.0, 1.560982, 2.1308], [-0.0, -0.0, 4.2616], [0.0, 1.560982, 6.3924], [-0.0, -0.0, 8.5232], [0.0, 1.560982, 10.654], [-1.35185, 2.341473, -0.0], [-1.35185, 3.902455, 2.1308], [-1.35185, 2.341473, 4.2616], [-1.35185, 3.902455, 6.3924], [-1.35185, 2.341473, 8.5232], [-1.35185, 3.902455, 10.654], [-2.7037, 4.682946, -0.0], [-2.7037, 6.243928, 2.1308], [-2.7037, 4.682946, 4.2616], [-2.7037, 6.243928, 6.3924], [-2.7037, 4.682946, 8.5232], [-2.7037, 6.243928, 10.654], [-4.05555, 7.024419, -0.0], [-4.05555, 8.585401, 2.1308], [-4.05555, 7.024419, 4.2616], [-4.05555, 8.585401, 6.3924], [-4.05555, 7.024419, 8.5232], [-4.05555, 8.585401, 10.654], [2.7037, -0.0, -0.0], [2.7037, 1.560982, 2.1308], [2.7037, -0.0, 4.2616], [2.7037, 1.560982, 6.3924], [2.7037, -0.0, 8.5232], [2.7037, 1.560982, 10.654], [1.35185, 2.341473, -0.0], [1.35185, 3.902455, 2.1308], [1.35185, 2.341473, 4.2616], [1.35185, 3.902455, 6.3924], [1.35185, 2.341473, 8.5232], [1.35185, 3.902455, 10.654], [-0.0, 4.682946, -0.0], [0.0, 6.243928, 2.1308], [-0.0, 4.682946, 4.2616], [0.0, 6.243928, 6.3924], [-0.0, 4.682946, 8.5232], [0.0, 6.243928, 10.654], [-1.35185, 7.024419, -0.0], [-1.35185, 8.585401, 2.1308], [-1.35185, 7.024419, 4.2616], [-1.35185, 8.585401, 6.3924], [-1.35185, 7.024419, 8.5232], [-1.35185, 8.585401, 10.654], [5.4074, -0.0, -0.0], [5.4074, 1.560982, 2.1308], [5.4074, -0.0, 4.2616], [5.4074, 1.560982, 6.3924], [5.4074, -0.0, 8.5232], [5.4074, 1.560982, 10.654], [4.05555, 2.341473, -0.0], [4.05555, 3.902455, 2.1308], [4.05555, 2.341473, 4.2616], [4.05555, 3.902455, 6.3924], [4.05555, 2.341473, 8.5232], [4.05555, 3.902455, 10.654], [2.7037, 4.682946, -0.0], [2.7037, 6.243928, 2.1308], [2.7037, 4.682946, 4.2616], [2.7037, 6.243928, 6.3924], [2.7037, 4.682946, 8.5232], [2.7037, 6.243928, 10.654], [1.35185, 7.024419, -0.0], [1.35185, 8.585401, 2.1308], [1.35185, 7.024419, 4.2616], [1.35185, 8.585401, 6.3924], [1.35185, 7.024419, 8.5232], [1.35185, 8.585401, 10.654], [8.1111, -0.0, -0.0], [8.1111, 1.560982, 2.1308], [8.1111, -0.0, 4.2616], [8.1111, 1.560982, 6.3924], [8.1111, -0.0, 8.5232], [8.1111, 1.560982, 10.654], [6.75925, 2.341473, -0.0], [6.75925, 3.902455, 2.1308], [6.75925, 2.341473, 4.2616], [6.75925, 3.902455, 6.3924], [6.75925, 2.341473, 8.5232], [6.75925, 3.902455, 10.654], [5.4074, 4.682946, -0.0], [5.4074, 6.243928, 2.1308], [5.4074, 4.682946, 4.2616], [5.4074, 6.243928, 6.3924], [5.4074, 4.682946, 8.5232], [5.4074, 6.243928, 10.654], [4.05555, 7.024419, -0.0], [4.05555, 8.585401, 2.1308], [4.05555, 7.024419, 4.2616], [4.05555, 8.585401, 6.3924], [4.05555, 7.024419, 8.5232], [4.05555, 8.585401, 10.654]]}}, {"cell": "grain with one Hf", "site": "in place of one Ru, 12 neighbours at 2.71–2.76 Å and the next at 3.77", "energy_from_the_grain_eV": 0.0, "k_mesh": [5, 5, 5], "energy_eV": -575350.4657561945, "stress_GPa": [[-1.6652, -0.0, -0.0], [-0.0, -1.6652, -0.0], [-0.0, -0.0, -2.0652]], "total_site_moment_bohr_magnetons": 0.0, "start_made_by": "relaxation in the learned potential PET-OMat", "start_angstrom": {"symbols": ["Hf", "Ru", "Ru", "Ru", "Ru", "Ru", "Ru", "Ru", "Ru", "Ru", "Ru", "Ru", "Ru", "Ru", "Ru", "Ru", "Ru", "Ru", "Ru", "Ru", "Ru", "Ru", "Ru", "Ru", "Ru", "Ru", "Ru", "Ru", "Ru", "Ru", "Ru", "Ru", "Ru", "Ru", "Ru", "Ru", "Ru", "Ru", "Ru", "Ru", "Ru", "Ru", "Ru", "Ru", "Ru", "Ru", "Ru", "Ru", "Ru", "Ru", "Ru", "Ru", "Ru", "Ru", "Ru", "Ru", "Ru", "Ru", "Ru", "Ru", "Ru", "Ru", "Ru", "Ru", "Ru", "Ru", "Ru", "Ru", "Ru", "Ru", "Ru", "Ru", "Ru", "Ru", "Ru", "Ru", "Ru", "Ru", "Ru", "Ru", "Ru", "Ru", "Ru", "Ru", "Ru", "Ru", "Ru", "Ru", "Ru", "Ru", "Ru", "Ru", "Ru", "Ru", "Ru", "Ru"], "cell": [[10.8148, 0.0, 0.0], [-5.4074, 9.365892, 0.0], [0.0, 0.0, 12.7848]], "positions": [[0.000944, 0.003896, 0.004883], [0.000944, 1.600334, 2.188263], [0.000944, 0.003896, 4.256232], [0.000944, 1.560725, 6.397283], [0.000944, 0.003896, 8.538335], [0.000944, 1.600334, 10.606304], [-1.387109, 2.388227, 0.004883], [-1.351935, 3.909188, 2.146869], [-1.361502, 2.34933, 4.283232], [-1.351183, 3.911153, 6.397283], [-1.361502, 2.34933, 8.511334], [-1.351935, 3.909188, 10.647697], [-2.696228, 4.690611, 0.004883], [-2.700814, 6.245515, 2.146869], [-2.703885, 4.68619, 4.269107], [-2.698736, 6.245183, 6.397283], [-2.703885, 4.68619, 8.52546], [-2.700814, 6.245515, 10.647697], [-4.035592, 6.975534, 0.004883], [-4.023901, 8.57157, 2.188263], [-4.056474, 7.017159, 4.283232], [-4.058203, 8.591374, 6.397283], [-4.056474, 7.017159, 8.511334], [-4.023901, 8.57157, 10.606304], [2.759861, 0.01382, 0.004883], [2.698704, 1.561449, 2.135499], [2.713371, 0.011092, 4.283232], [2.706384, 1.565883, 6.397283], [2.713371, 0.011092, 8.511334], [2.698704, 1.561449, 10.659067], [1.388997, 2.388227, 0.004883], [1.353823, 3.909188, 2.146869], [1.36339, 2.34933, 4.283232], [1.353071, 3.911153, 6.397283], [1.36339, 2.34933, 8.511334], [1.353823, 3.909188, 10.647697], [0.000944, 4.679869, 0.004883], [0.000944, 6.247824, 2.134495], [0.000944, 4.68947, 4.268582], [0.000944, 6.247824, 6.397283], [0.000944, 4.68947, 8.525985], [0.000944, 6.247824, 10.660071], [-1.356945, 7.031802, 0.004883], [-1.347935, 8.58877, 2.146869], [-1.34863, 7.027002, 4.268582], [-1.346609, 8.587137, 6.397283], [-1.34863, 7.027002, 8.525985], [-1.347935, 8.58877, 10.647697], [5.408344, -0.003642, 0.004883], [5.408344, 1.564521, 2.136762], [5.408344, 0.005201, 4.269107], [5.408344, 1.567382, 6.397283], [5.408344, 0.005201, 8.52546], [5.408344, 1.564521, 10.657804], [4.055183, 2.344612, 0.004883], [4.056184, 3.90653, 2.136762], [4.055722, 2.344924, 4.264991], [4.058662, 3.9051, 6.397283], [4.055722, 2.344924, 8.529575], [4.056184, 3.90653, 10.657804], [2.698116, 4.690611, 0.004883], [2.702702, 6.245515, 2.146869], [2.705773, 4.68619, 4.269107], [2.700624, 6.245183, 6.397283], [2.705773, 4.68619, 8.52546], [2.702702, 6.245515, 10.647697], [1.358833, 7.031802, 0.004883], [1.349823, 8.58877, 2.146869], [1.350518, 7.027002, 4.268582], [1.348497, 8.587137, 6.397283], [1.350518, 7.027002, 8.525985], [1.349823, 8.58877, 10.647697], [8.056827, 0.01382, 0.004883], [8.117984, 1.561449, 2.135499], [8.103317, 0.011092, 4.283232], [8.110304, 1.565883, 6.397283], [8.103317, 0.011092, 8.511334], [8.117984, 1.561449, 10.659067], [6.761505, 2.344612, 0.004883], [6.760504, 3.90653, 2.136762], [6.760966, 2.344924, 4.264991], [6.758026, 3.9051, 6.397283], [6.760966, 2.344924, 8.529575], [6.760504, 3.90653, 10.657804], [5.408344, 4.688357, 0.004883], [5.408344, 6.254683, 2.135499], [5.408344, 4.687734, 4.264991], [5.408344, 6.245815, 6.397283], [5.408344, 4.687734, 8.529575], [5.408344, 6.254683, 10.659067], [4.03748, 6.975534, 0.004883], [4.025789, 8.57157, 2.188263], [4.058362, 7.017159, 4.283232], [4.060091, 8.591374, 6.397283], [4.058362, 7.017159, 8.511334], [4.025789, 8.57157, 10.606304]]}, "relaxed_by_dft_angstrom": {"symbols": ["Hf", "Ru", "Ru", "Ru", "Ru", "Ru", "Ru", "Ru", "Ru", "Ru", "Ru", "Ru", "Ru", "Ru", "Ru", "Ru", "Ru", "Ru", "Ru", "Ru", "Ru", "Ru", "Ru", "Ru", "Ru", "Ru", "Ru", "Ru", "Ru", "Ru", "Ru", "Ru", "Ru", "Ru", "Ru", "Ru", "Ru", "Ru", "Ru", "Ru", "Ru", "Ru", "Ru", "Ru", "Ru", "Ru", "Ru", "Ru", "Ru", "Ru", "Ru", "Ru", "Ru", "Ru", "Ru", "Ru", "Ru", "Ru", "Ru", "Ru", "Ru", "Ru", "Ru", "Ru", "Ru", "Ru", "Ru", "Ru", "Ru", "Ru", "Ru", "Ru", "Ru", "Ru", "Ru", "Ru", "Ru", "Ru", "Ru", "Ru", "Ru", "Ru", "Ru", "Ru", "Ru", "Ru", "Ru", "Ru", "Ru", "Ru", "Ru", "Ru", "Ru", "Ru", "Ru", "Ru"], "cell": [[10.8148, 0.0, 0.0], [-5.4074, 9.365892, 0.0], [0.0, 0.0, 12.7848]], "positions": [[0.000944, 0.003896, 0.004883], [0.000944, 1.601129, 2.188826], [0.000944, 0.003896, 4.261371], [0.000944, 1.565505, 6.397283], [0.000944, 0.003896, 8.533195], [0.000944, 1.601129, 10.60574], [-1.385248, 2.38862, 0.004883], [-1.35212, 3.906886, 2.147172], [-1.364744, 2.348897, 4.282364], [-1.351493, 3.91212, 6.397283], [-1.364744, 2.348897, 8.512203], [-1.35212, 3.906886, 10.647394], [-2.695573, 4.69099, 0.004883], [-2.7029, 6.246506, 2.147172], [-2.70476, 4.685685, 4.270496], [-2.698054, 6.244432, 6.397283], [-2.70476, 4.685685, 8.524071], [-2.7029, 6.246506, 10.647394], [-4.034321, 6.976948, 0.004883], [-4.023212, 8.571172, 2.188826], [-4.05847, 7.014568, 4.282364], [-4.054063, 8.588984, 6.397283], [-4.05847, 7.014568, 8.512203], [-4.023212, 8.571172, 10.60574], [2.759272, 0.012012, 0.004883], [2.697024, 1.560479, 2.135152], [2.714618, 0.014117, 4.282364], [2.705811, 1.565552, 6.397283], [2.714618, 0.014117, 8.512203], [2.697024, 1.560479, 10.659414], [1.387136, 2.38862, 0.004883], [1.354008, 3.906886, 2.147172], [1.366632, 2.348897, 4.282364], [1.353381, 3.91212, 6.397283], [1.366632, 2.348897, 8.512203], [1.354008, 3.906886, 10.647394], [0.000944, 4.678648, 0.004883], [0.000944, 6.247824, 2.136109], [0.000944, 4.68916, 4.267426], [0.000944, 6.247824, 6.397283], [0.000944, 4.68916, 8.52714], [0.000944, 6.247824, 10.658457], [-1.358002, 7.032412, 0.004883], [-1.349837, 8.590081, 2.147172], [-1.348899, 7.027156, 4.267426], [-1.345617, 8.586922, 6.397283], [-1.348899, 7.027156, 8.52714], [-1.349837, 8.590081, 10.647394], [5.408344, -0.004398, 0.004883], [5.408344, 1.564558, 2.136071], [5.408344, 0.006211, 4.270496], [5.408344, 1.566853, 6.397283], [5.408344, 0.006211, 8.524071], [5.408344, 1.564558, 10.658495], [4.05038, 2.34184, 0.004883], [4.056217, 3.906511, 2.136071], [4.055658, 2.344886, 4.264055], [4.058204, 3.905364, 6.397283], [4.055658, 2.344886, 8.530511], [4.056217, 3.906511, 10.658495], [2.697461, 4.69099, 0.004883], [2.704788, 6.246506, 2.147172], [2.706648, 4.685685, 4.270496], [2.699942, 6.244432, 6.397283], [2.706648, 4.685685, 8.524071], [2.704788, 6.246506, 10.647394], [1.35989, 7.032412, 0.004883], [1.351725, 8.590081, 2.147172], [1.350787, 7.027156, 4.267426], [1.347505, 8.586922, 6.397283], [1.350787, 7.027156, 8.52714], [1.351725, 8.590081, 10.647394], [8.057416, 0.012012, 0.004883], [8.119664, 1.560479, 2.135152], [8.10207, 0.014117, 4.282364], [8.110877, 1.565552, 6.397283], [8.10207, 0.014117, 8.512203], [8.119664, 1.560479, 10.659414], [6.766308, 2.34184, 0.004883], [6.760471, 3.906511, 2.136071], [6.76103, 2.344886, 4.264055], [6.758484, 3.905364, 6.397283], [6.76103, 2.344886, 8.530511], [6.760471, 3.906511, 10.658495], [5.408344, 4.693902, 0.004883], [5.408344, 6.256623, 2.135152], [5.408344, 4.687808, 4.264055], [5.408344, 6.246476, 6.397283], [5.408344, 4.687808, 8.530511], [5.408344, 6.256623, 10.659414], [4.036209, 6.976948, 0.004883], [4.0251, 8.571172, 2.188826], [4.060358, 7.014568, 4.282364], [4.055951, 8.588984, 6.397283], [4.060358, 7.014568, 8.512203], [4.0251, 8.571172, 10.60574]]}}, {"cell": "clean Σ7(21-30) tilt boundary", "k_mesh": [4, 5, 2], "energy_eV": -518367.3519199305, "stress_GPa": [[-1.9468, 0.0, -0.1943], [0.0, -1.3993, 0.0], [-0.1943, 0.0, 0.2941]], "total_site_moment_bohr_magnetons": 0.0, "start_made_by": "relaxation in the learned potential PET-OMat", "start_angstrom": {"symbols": ["Ru", "Ru", "Ru", "Ru", "Ru", "Ru", "Ru", "Ru", "Ru", "Ru", "Ru", "Ru", "Ru", "Ru", "Ru", "Ru", "Ru", "Ru", "Ru", "Ru", "Ru", "Ru", "Ru", "Ru", "Ru", "Ru", "Ru", "Ru", "Ru", "Ru", "Ru", "Ru", "Ru", "Ru", "Ru", "Ru", "Ru", "Ru", "Ru", "Ru", "Ru", "Ru", "Ru", "Ru", "Ru", "Ru", "Ru", "Ru", "Ru", "Ru", "Ru", "Ru", "Ru", "Ru", "Ru", "Ru", "Ru", "Ru", "Ru", "Ru", "Ru", "Ru", "Ru", "Ru", "Ru", "Ru", "Ru", "Ru", "Ru", "Ru", "Ru", "Ru", "Ru", "Ru", "Ru", "Ru", "Ru", "Ru", "Ru", "Ru", "Ru", "Ru", "Ru", "Ru", "Ru", "Ru", "Ru", "Ru"], "cell": [[8.5232, 0.0, 0.0], [0.0, 7.153318, 0.0], [1.70464, 0.0, 19.963102]], "positions": [[2.776011, 2.467743, 15.39918], [4.81435, 0.773659, 15.719902], [2.808859, 4.809463, 16.422258], [4.910156, 3.308868, 16.615351], [2.728512, 0.270566, 17.133561], [4.891483, 5.930057, 17.470215], [2.756211, 2.788362, 18.078582], [4.881137, 1.284975, 18.338855], [2.767071, 5.379304, 18.95498], [4.892705, 3.832356, 19.229319], [2.755168, 0.773532, 19.828741], [3.191268, 6.391709, 0.158224], [1.053731, 3.332886, 0.757645], [3.179365, 1.785938, 1.031984], [1.065299, 5.880266, 1.648109], [3.190225, 4.376879, 1.908382], [1.054953, 1.235184, 2.516749], [3.217925, 6.894676, 2.853404], [1.03628, 3.856374, 3.371614], [3.137577, 2.355778, 3.564706], [1.132086, 6.391582, 4.267062], [3.170425, 4.697498, 4.587784], [1.891945, 6.044402, 14.569336], [4.115206, 4.350318, 14.248614], [1.859097, 1.232805, 13.546257], [4.0194, 6.885527, 13.353165], [1.939445, 3.847225, 12.834955], [4.038073, 2.353398, 12.4983], [1.911745, 6.365021, 11.889934], [4.048419, 4.861634, 11.62966], [1.900885, 1.802645, 11.013536], [4.036851, 0.255697, 10.739197], [1.912788, 4.350191, 10.139775], [4.033648, 2.81505, 9.847189], [1.909585, 6.909545, 9.247768], [4.045551, 5.362597, 8.973429], [1.898017, 2.303607, 8.357304], [4.034691, 0.800221, 8.097031], [1.908363, 4.811843, 7.488664], [4.006992, 3.318017, 7.15201], [1.927036, 0.279715, 6.6338], [4.087339, 5.932437, 6.440707], [1.83123, 2.814923, 5.738351], [4.054491, 1.120839, 5.417629], [7.037611, 2.467743, 15.39918], [9.07595, 0.773659, 15.719902], [7.070459, 4.809463, 16.422258], [9.171756, 3.308868, 16.615351], [6.990112, 0.270566, 17.133561], [9.153083, 5.930057, 17.470215], [7.017811, 2.788362, 18.078582], [9.142737, 1.284975, 18.338855], [7.028671, 5.379304, 18.95498], [9.154305, 3.832356, 19.229319], [7.016768, 0.773532, 19.828741], [7.452868, 6.391709, 0.158224], [5.315331, 3.332886, 0.757645], [7.440965, 1.785938, 1.031984], [5.326899, 5.880266, 1.648109], [7.451825, 4.376879, 1.908382], [5.316553, 1.235184, 2.516749], [7.479525, 6.894676, 2.853404], [5.29788, 3.856374, 3.371614], [7.399177, 2.355778, 3.564706], [5.393686, 6.391582, 4.267062], [7.432025, 4.697498, 4.587784], [6.153545, 6.044402, 14.569336], [8.376806, 4.350318, 14.248614], [6.120697, 1.232805, 13.546257], [8.281, 6.885527, 13.353165], [6.201045, 3.847225, 12.834955], [8.299673, 2.353398, 12.4983], [6.173345, 6.365021, 11.889934], [8.310019, 4.861634, 11.62966], [6.162485, 1.802645, 11.013536], [8.298451, 0.255697, 10.739197], [6.174388, 4.350191, 10.139775], [8.295248, 2.81505, 9.847189], [6.171185, 6.909545, 9.247768], [8.307151, 5.362597, 8.973429], [6.159617, 2.303607, 8.357304], [8.296291, 0.800221, 8.097031], [6.169963, 4.811843, 7.488664], [8.268592, 3.318017, 7.15201], [6.188636, 0.279715, 6.6338], [8.348939, 5.932437, 6.440707], [6.09283, 2.814923, 5.738351], [8.316091, 1.120839, 5.417629]]}, "relaxed_by_dft_angstrom": {"symbols": ["Ru", "Ru", "Ru", "Ru", "Ru", "Ru", "Ru", "Ru", "Ru", "Ru", "Ru", "Ru", "Ru", "Ru", "Ru", "Ru", "Ru", "Ru", "Ru", "Ru", "Ru", "Ru", "Ru", "Ru", "Ru", "Ru", "Ru", "Ru", "Ru", "Ru", "Ru", "Ru", "Ru", "Ru", "Ru", "Ru", "Ru", "Ru", "Ru", "Ru", "Ru", "Ru", "Ru", "Ru", "Ru", "Ru", "Ru", "Ru", "Ru", "Ru", "Ru", "Ru", "Ru", "Ru", "Ru", "Ru", "Ru", "Ru", "Ru", "Ru", "Ru", "Ru", "Ru", "Ru", "Ru", "Ru", "Ru", "Ru", "Ru", "Ru", "Ru", "Ru", "Ru", "Ru", "Ru", "Ru", "Ru", "Ru", "Ru", "Ru", "Ru", "Ru", "Ru", "Ru", "Ru", "Ru", "Ru", "Ru"], "cell": [[8.5232, 0.0, 0.0], [0.0, 7.153318, 0.0], [1.70464, 0.0, 19.963102]], "positions": [[2.792939, 2.470579, 15.385663], [4.820038, 0.774963, 15.722525], [2.79721, 4.809615, 16.422747], [4.915034, 3.316141, 16.624051], [2.727698, 0.266132, 17.116726], [4.895806, 5.927528, 17.459346], [2.752251, 2.7919, 18.072593], [4.882865, 1.288611, 18.333454], [2.772863, 5.387952, 18.953972], [4.893718, 3.840813, 19.221853], [2.755332, 0.76991, 19.826138], [3.191104, 6.395331, 0.160826], [1.052719, 3.324428, 0.765111], [3.173573, 1.777289, 1.032992], [1.063571, 5.87663, 1.65351], [3.194185, 4.373341, 1.914371], [1.05063, 1.237713, 2.527618], [3.218738, 6.89911, 2.870238], [1.031402, 3.849101, 3.362913], [3.149226, 2.355627, 3.564217], [1.126398, 6.390279, 4.264439], [3.153497, 4.694662, 4.601301], [1.875017, 6.047238, 14.582852], [4.109518, 4.351622, 14.24599], [1.870746, 1.232956, 13.545768], [4.014522, 6.8928, 13.344464], [1.940258, 3.842791, 12.851789], [4.03375, 2.350869, 12.509169], [1.915705, 6.368559, 11.895922], [4.046691, 4.86527, 11.635061], [1.895093, 1.811293, 11.014543], [4.035839, 0.264154, 10.746662], [1.912624, 4.346569, 10.142377], [4.033812, 2.818672, 9.844587], [1.910598, 6.901087, 9.240302], [4.051343, 5.353948, 8.972421], [1.899745, 2.299971, 8.351903], [4.030731, 0.796682, 8.091042], [1.912686, 4.814372, 7.477795], [4.006178, 3.322451, 7.135175], [1.931914, 0.272442, 6.6425], [4.07569, 5.932286, 6.441196], [1.836918, 2.81362, 5.740974], [4.071419, 1.118003, 5.404112], [7.054539, 2.470579, 15.385663], [9.081638, 0.774963, 15.722525], [7.05881, 4.809615, 16.422747], [9.176634, 3.316141, 16.624051], [6.989298, 0.266132, 17.116726], [9.157406, 5.927528, 17.459346], [7.013851, 2.7919, 18.072593], [9.144465, 1.288611, 18.333454], [7.034463, 5.387952, 18.953972], [9.155318, 3.840813, 19.221853], [7.016932, 0.76991, 19.826138], [7.452704, 6.395331, 0.160826], [5.314319, 3.324428, 0.765111], [7.435173, 1.777289, 1.032992], [5.325171, 5.87663, 1.65351], [7.455785, 4.373341, 1.914371], [5.31223, 1.237713, 2.527618], [7.480338, 6.89911, 2.870238], [5.293002, 3.849101, 3.362913], [7.410826, 2.355627, 3.564217], [5.387998, 6.390279, 4.264439], [7.415097, 4.694662, 4.601301], [6.136617, 6.047238, 14.582852], [8.371118, 4.351622, 14.24599], [6.132346, 1.232956, 13.545768], [8.276122, 6.8928, 13.344464], [6.201858, 3.842791, 12.851789], [8.29535, 2.350869, 12.509169], [6.177305, 6.368559, 11.895922], [8.308291, 4.86527, 11.635061], [6.156693, 1.811293, 11.014543], [8.297439, 0.264154, 10.746662], [6.174224, 4.346569, 10.142377], [8.295412, 2.818672, 9.844587], [6.172198, 6.901087, 9.240302], [8.312943, 5.353948, 8.972421], [6.161345, 2.299971, 8.351903], [8.292331, 0.796682, 8.091042], [6.174286, 4.814372, 7.477795], [8.267778, 3.322451, 7.135175], [6.193514, 0.272442, 6.6425], [8.33729, 5.932286, 6.441196], [6.098518, 2.81362, 5.740974], [8.333019, 1.118003, 5.404112]]}}, {"cell": "Σ7(21-30) tilt boundary with one Hf", "site": "in place of one Ru, 0.3 Å from site 2, 10 neighbours at 2.61–2.97 Å and the next at 3.30", "energy_from_the_grain_eV": -0.791, "k_mesh": [4, 5, 2], "energy_eV": -528211.182289749, "stress_GPa": [[-3.2745, -0.2519, 0.7005], [-0.2519, -2.5905, 0.7226], [0.7005, 0.7226, -1.6992]], "total_site_moment_bohr_magnetons": 0.0, "start_made_by": "relaxation in the learned potential PET-OMat", "start_angstrom": {"symbols": ["Ru", "Ru", "Ru", "Ru", "Ru", "Ru", "Ru", "Ru", "Ru", "Ru", "Ru", "Ru", "Ru", "Ru", "Ru", "Ru", "Ru", "Ru", "Ru", "Ru", "Ru", "Ru", "Ru", "Ru", "Ru", "Ru", "Ru", "Ru", "Ru", "Ru", "Ru", "Ru", "Ru", "Ru", "Ru", "Ru", "Ru", "Ru", "Ru", "Ru", "Ru", "Ru", "Hf", "Ru", "Ru", "Ru", "Ru", "Ru", "Ru", "Ru", "Ru", "Ru", "Ru", "Ru", "Ru", "Ru", "Ru", "Ru", "Ru", "Ru", "Ru", "Ru", "Ru", "Ru", "Ru", "Ru", "Ru", "Ru", "Ru", "Ru", "Ru", "Ru", "Ru", "Ru", "Ru", "Ru", "Ru", "Ru", "Ru", "Ru", "Ru", "Ru", "Ru", "Ru", "Ru", "Ru", "Ru", "Ru"], "cell": [[8.5232, 0.0, 0.0], [0.0, 7.153318, 0.0], [1.70464, 0.0, 19.963102]], "positions": [[2.817272, 2.485238, 15.37575], [4.840732, 0.805548, 15.730037], [2.837637, 4.835022, 16.423613], [4.948299, 3.346042, 16.614705], [2.761273, 0.298011, 17.118134], [4.936331, 5.961619, 17.451564], [2.791252, 2.82696, 18.052994], [4.92596, 1.329182, 18.327532], [2.817905, 5.429549, 18.942221], [4.942694, 3.878818, 19.204472], [2.804241, 0.813505, 19.814083], [3.242676, 6.444535, 0.146025], [1.105291, 3.367161, 0.724723], [3.229296, 1.823041, 1.025287], [1.1151, 5.950623, 1.61464], [3.250478, 4.427306, 1.875493], [1.122101, 1.294608, 2.525558], [3.266207, 6.946636, 2.872573], [1.082066, 3.937186, 3.248005], [3.277775, 2.406214, 3.556063], [1.144765, 6.440634, 4.262166], [3.191333, 4.788765, 4.563072], [1.839975, 6.033326, 14.607634], [4.0987, 4.352878, 14.24458], [1.852972, 1.210129, 13.557913], [3.983556, 6.87713, 13.368064], [1.914036, 3.817108, 12.87912], [4.002081, 2.326706, 12.535676], [1.881111, 6.341808, 11.926069], [4.010305, 4.838294, 11.657168], [1.856526, 1.78413, 11.031144], [3.996578, 0.2346, 10.774773], [1.873661, 4.310607, 10.171517], [3.992484, 2.787781, 9.86743], [1.863305, 6.855964, 9.279945], [4.012991, 5.320341, 9.013465], [1.856729, 2.252338, 8.390095], [3.967384, 0.760304, 8.1092], [1.886338, 4.810787, 7.539121], [3.962593, 3.279558, 7.137939], [1.87026, 0.197748, 6.671282], [4.052357, 5.874521, 6.468448], [1.587168, 2.732291, 5.573113], [4.031996, 1.071105, 5.404565], [7.077691, 2.483637, 15.37932], [9.102654, 0.805456, 15.729152], [7.098022, 4.833902, 16.426942], [9.208686, 3.345943, 16.612777], [7.02365, 0.296111, 17.119037], [9.196641, 5.961101, 17.450358], [7.053769, 2.824928, 18.06058], [9.185635, 1.329621, 18.327445], [7.078235, 5.426401, 18.94734], [9.199018, 3.877827, 19.204011], [7.066781, 0.812545, 19.820137], [7.496681, 6.442321, 0.143604], [5.366802, 3.361601, 0.750937], [7.491831, 1.821537, 1.033019], [5.376401, 5.929395, 1.64173], [7.496584, 4.4268, 1.866409], [5.391709, 1.272857, 2.522286], [7.529278, 6.939111, 2.857296], [5.360876, 3.902881, 3.347453], [7.51133, 2.405339, 3.578706], [5.434938, 6.428723, 4.276215], [7.477272, 4.719013, 4.565684], [6.100616, 6.033262, 14.609903], [8.357262, 4.353035, 14.246603], [6.111718, 1.210953, 13.561203], [8.245091, 6.876779, 13.37071], [6.175238, 3.814426, 12.875322], [8.265431, 2.325292, 12.542525], [6.142919, 6.339566, 11.928276], [8.273944, 4.836399, 11.658912], [6.115399, 1.782526, 11.03987], [8.256897, 0.235462, 10.780912], [6.130448, 4.310139, 10.176529], [8.250911, 2.777174, 9.877482], [6.124333, 6.867374, 9.281796], [8.2629, 5.313946, 9.016064], [6.093384, 2.242035, 8.385907], [8.251433, 0.750495, 8.121884], [6.115633, 4.77915, 7.52453], [8.168975, 3.27711, 7.222921], [6.118689, 0.20914, 6.719383], [8.305694, 5.831769, 6.486197], [6.074712, 2.808559, 5.734235], [8.139005, 0.976048, 5.43708]]}, "relaxed_by_dft_angstrom": {"symbols": ["Ru", "Ru", "Ru", "Ru", "Ru", "Ru", "Ru", "Ru", "Ru", "Ru", "Ru", "Ru", "Ru", "Ru", "Ru", "Ru", "Ru", "Ru", "Ru", "Ru", "Ru", "Ru", "Ru", "Ru", "Ru", "Ru", "Ru", "Ru", "Ru", "Ru", "Ru", "Ru", "Ru", "Ru", "Ru", "Ru", "Ru", "Ru", "Ru", "Ru", "Ru", "Ru", "Hf", "Ru", "Ru", "Ru", "Ru", "Ru", "Ru", "Ru", "Ru", "Ru", "Ru", "Ru", "Ru", "Ru", "Ru", "Ru", "Ru", "Ru", "Ru", "Ru", "Ru", "Ru", "Ru", "Ru", "Ru", "Ru", "Ru", "Ru", "Ru", "Ru", "Ru", "Ru", "Ru", "Ru", "Ru", "Ru", "Ru", "Ru", "Ru", "Ru", "Ru", "Ru", "Ru", "Ru", "Ru", "Ru"], "cell": [[8.5232, 0.0, 0.0], [0.0, 7.153318, 0.0], [1.70464, 0.0, 19.963102]], "positions": [[2.812318, 2.482082, 15.377955], [4.841605, 0.803428, 15.72809], [2.843379, 4.832456, 16.425309], [4.94594, 3.340672, 16.611162], [2.758948, 0.290198, 17.115585], [4.934499, 5.955922, 17.448447], [2.791411, 2.822655, 18.052663], [4.924935, 1.321413, 18.323815], [2.818895, 5.425044, 18.943465], [4.942994, 3.873476, 19.20746], [2.802777, 0.808698, 19.812547], [3.244134, 6.436281, 0.147612], [1.110436, 3.359987, 0.726965], [3.226424, 1.819443, 1.022916], [1.113701, 5.933878, 1.618815], [3.254165, 4.421681, 1.880132], [1.121312, 1.283491, 2.512456], [3.261889, 6.93466, 2.861485], [1.073565, 3.926856, 3.246279], [3.275429, 2.389039, 3.550206], [1.149953, 6.437626, 4.266145], [3.188512, 4.780589, 4.577724], [1.843912, 6.033007, 14.605331], [4.098653, 4.355565, 14.246174], [1.849168, 1.211411, 13.555826], [3.988089, 6.879369, 13.369248], [1.916788, 3.82068, 12.883862], [4.002994, 2.33176, 12.542643], [1.882958, 6.343804, 11.925772], [4.006835, 4.845652, 11.655023], [1.855875, 1.790756, 11.03323], [3.99941, 0.241379, 10.77459], [1.872209, 4.313404, 10.162965], [3.991351, 2.793804, 9.863967], [1.869315, 6.869929, 9.271735], [4.011041, 5.335538, 9.013407], [1.852132, 2.260853, 8.391799], [3.97231, 0.768184, 8.108734], [1.8931, 4.819549, 7.528176], [3.968412, 3.285964, 7.163949], [1.869484, 0.220237, 6.656904], [4.058762, 5.886777, 6.465797], [1.579432, 2.74406, 5.573217], [4.037638, 1.089244, 5.405859], [7.073427, 2.481424, 15.38286], [9.104832, 0.805085, 15.725986], [7.10174, 4.831681, 16.42911], [9.205261, 3.341855, 16.610498], [7.023021, 0.29027, 17.114674], [9.194768, 5.954528, 17.445352], [7.052256, 2.819815, 18.063143], [9.185563, 1.322259, 18.324139], [7.079494, 5.422089, 18.949416], [9.200329, 3.871622, 19.203974], [7.064873, 0.807825, 19.818012], [7.500058, 6.434396, 0.143367], [5.37185, 3.354019, 0.754504], [7.490029, 1.815528, 1.028126], [5.375558, 5.92061, 1.643113], [7.491083, 4.417964, 1.868937], [5.390061, 1.260853, 2.502418], [7.527402, 6.931498, 2.854655], [5.359948, 3.896107, 3.354927], [7.507816, 2.38548, 3.570357], [5.432957, 6.428304, 4.27259], [7.487511, 4.701752, 4.572467], [6.106824, 6.033153, 14.607402], [8.357301, 4.355502, 14.248081], [6.108892, 1.214032, 13.562974], [8.248288, 6.878602, 13.370047], [6.177048, 3.819771, 12.878125], [8.264194, 2.331134, 12.546582], [6.145948, 6.341505, 11.926028], [8.274211, 4.842193, 11.656003], [6.11358, 1.789556, 11.04515], [8.262406, 0.244752, 10.783181], [6.129735, 4.315962, 10.17362], [8.251293, 2.782588, 9.878803], [6.131151, 6.87462, 9.285044], [8.265935, 5.320736, 9.010411], [6.086761, 2.245585, 8.390988], [8.258443, 0.759572, 8.118734], [6.11212, 4.782862, 7.532069], [8.168906, 3.284248, 7.239779], [6.114447, 0.222454, 6.718089], [8.308229, 5.837869, 6.486572], [6.072311, 2.83002, 5.744328], [8.113958, 0.981163, 5.44558]]}}, {"cell": "Σ7(21-30) tilt boundary with one Hf", "site": "in place of one Ru, 0.2 Å from site 3, 12 neighbours at 2.47–3.38 Å and the next at 3.65", "energy_from_the_grain_eV": -0.193, "k_mesh": [4, 5, 2], "energy_eV": -528210.5741083917, "stress_GPa": [[-3.5821, -0.0876, -0.7946], [-0.0876, -2.6015, 0.0584], [-0.7946, 0.0584, -1.9699]], "total_site_moment_bohr_magnetons": 0.0, "start_made_by": "relaxation in the learned potential PET-OMat", "start_angstrom": {"symbols": ["Ru", "Ru", "Ru", "Ru", "Ru", "Ru", "Ru", "Ru", "Ru", "Ru", "Ru", "Ru", "Ru", "Ru", "Ru", "Ru", "Ru", "Ru", "Ru", "Ru", "Ru", "Ru", "Ru", "Ru", "Ru", "Ru", "Ru", "Ru", "Ru", "Ru", "Ru", "Ru", "Ru", "Ru", "Ru", "Ru", "Ru", "Ru", "Ru", "Ru", "Ru", "Ru", "Ru", "Ru", "Ru", "Ru", "Ru", "Ru", "Ru", "Ru", "Ru", "Ru", "Ru", "Ru", "Ru", "Ru", "Ru", "Ru", "Ru", "Ru", "Ru", "Ru", "Ru", "Ru", "Ru", "Hf", "Ru", "Ru", "Ru", "Ru", "Ru", "Ru", "Ru", "Ru", "Ru", "Ru", "Ru", "Ru", "Ru", "Ru", "Ru", "Ru", "Ru", "Ru", "Ru", "Ru", "Ru", "Ru"], "cell": [[8.5232, 0.0, 0.0], [0.0, 7.153318, 0.0], [1.70464, 0.0, 19.963102]], "positions": [[2.782509, 2.478555, 15.388409], [4.805885, 0.780416, 15.713515], [2.780554, 4.804869, 16.423617], [4.899114, 3.312349, 16.621064], [2.708606, 0.26619, 17.104296], [4.875662, 5.928199, 17.44114], [2.72969, 2.785676, 18.065683], [4.857456, 1.282915, 18.322605], [2.744776, 5.389598, 18.941234], [4.86511, 3.84493, 19.202926], [2.726132, 0.765048, 19.809233], [3.158982, 6.385447, 0.151528], [1.026323, 3.324794, 0.747121], [3.137981, 1.781986, 1.007606], [1.016431, 5.858276, 1.652523], [3.154553, 4.363672, 1.895393], [1.017273, 1.248746, 2.501178], [3.164435, 6.897749, 2.78754], [1.011004, 3.834685, 3.358187], [3.113818, 2.330531, 3.57829], [1.139532, 6.420497, 4.256957], [3.134892, 4.698576, 4.579921], [1.888572, 6.056672, 14.591879], [4.123714, 4.356141, 14.263526], [1.891091, 1.231809, 13.554364], [4.0322, 6.892739, 13.355015], [1.962649, 3.84431, 12.878586], [4.055634, 2.353299, 12.529493], [1.942244, 6.368437, 11.912152], [4.07303, 4.863441, 11.65673], [1.925563, 1.812798, 11.035837], [4.067982, 0.263773, 10.764826], [1.950301, 4.344692, 10.175772], [4.069208, 2.818114, 9.867639], [1.942967, 6.903216, 9.26625], [4.086713, 5.358462, 9.00077], [1.946307, 2.304463, 8.383462], [4.075301, 0.792841, 8.119441], [1.973867, 4.806819, 7.537371], [4.053961, 3.326376, 7.152729], [1.988942, 0.30978, 6.672224], [4.091898, 5.932547, 6.436275], [1.838072, 2.845193, 5.776851], [4.072478, 1.168283, 5.445436], [7.04638, 2.476863, 15.386147], [9.071235, 0.781665, 15.714929], [7.040777, 4.804095, 16.422598], [9.161962, 3.31518, 16.625895], [6.968791, 0.26584, 17.099314], [9.137823, 5.929605, 17.438594], [6.988597, 2.784644, 18.061675], [9.119817, 1.283402, 18.319005], [7.007482, 5.38888, 18.936178], [9.129354, 3.83982, 19.211949], [6.985885, 0.767122, 19.803984], [7.421251, 6.388711, 0.146325], [5.276733, 3.328802, 0.735129], [7.404545, 1.786494, 1.000538], [5.295523, 5.8543, 1.651525], [7.422308, 4.352655, 1.87865], [5.26448, 1.252452, 2.471561], [7.436382, 6.940274, 2.804689], [5.234191, 3.82811, 3.327161], [7.361264, 2.299537, 3.566544], [5.25582, 6.457791, 4.209543], [7.317509, 4.873309, 4.680481], [6.14834, 6.057116, 14.590661], [8.383668, 4.358021, 14.266151], [6.149547, 1.232332, 13.553152], [8.293822, 6.893374, 13.358158], [6.222307, 3.844434, 12.872271], [8.318594, 2.353515, 12.534784], [6.202608, 6.367411, 11.912734], [8.336949, 4.864033, 11.664021], [6.184237, 1.810484, 11.036391], [8.326548, 0.268074, 10.773239], [6.200661, 4.34014, 10.176717], [8.325677, 2.820738, 9.878734], [6.206145, 6.892455, 9.25834], [8.341742, 5.340126, 9.030801], [6.194811, 2.291188, 8.377694], [8.32521, 0.81502, 8.125119], [6.206786, 4.815564, 7.50915], [8.30414, 3.331938, 7.207756], [6.226298, 0.233631, 6.650133], [8.460239, 5.976028, 6.562421], [6.164321, 2.735498, 5.744188], [8.374732, 1.124776, 5.434019]]}, "relaxed_by_dft_angstrom": {"symbols": ["Ru", "Ru", "Ru", "Ru", "Ru", "Ru", "Ru", "Ru", "Ru", "Ru", "Ru", "Ru", "Ru", "Ru", "Ru", "Ru", "Ru", "Ru", "Ru", "Ru", "Ru", "Ru", "Ru", "Ru", "Ru", "Ru", "Ru", "Ru", "Ru", "Ru", "Ru", "Ru", "Ru", "Ru", "Ru", "Ru", "Ru", "Ru", "Ru", "Ru", "Ru", "Ru", "Ru", "Ru", "Ru", "Ru", "Ru", "Ru", "Ru", "Ru", "Ru", "Ru", "Ru", "Ru", "Ru", "Ru", "Ru", "Ru", "Ru", "Ru", "Ru", "Ru", "Ru", "Ru", "Ru", "Hf", "Ru", "Ru", "Ru", "Ru", "Ru", "Ru", "Ru", "Ru", "Ru", "Ru", "Ru", "Ru", "Ru", "Ru", "Ru", "Ru", "Ru", "Ru", "Ru", "Ru", "Ru", "Ru"], "cell": [[8.5232, 0.0, 0.0], [0.0, 7.153318, 0.0], [1.70464, 0.0, 19.963102]], "positions": [[2.779532, 2.478286, 15.391994], [4.806176, 0.782744, 15.712979], [2.784194, 4.805186, 16.425548], [4.900165, 3.312218, 16.618197], [2.712045, 0.269521, 17.103758], [4.87871, 5.930704, 17.436301], [2.731975, 2.785671, 18.069533], [4.862583, 1.286382, 18.320107], [2.750442, 5.392057, 18.94113], [4.86839, 3.848888, 19.200365], [2.730541, 0.765905, 19.808563], [3.16417, 6.388725, 0.14594], [1.028351, 3.327648, 0.745425], [3.138562, 1.789243, 1.008273], [1.023266, 5.857778, 1.64963], [3.161909, 4.368736, 1.886763], [1.017439, 1.24887, 2.504328], [3.166525, 6.904472, 2.770173], [1.027312, 3.834769, 3.35628], [3.119834, 2.334187, 3.582638], [1.148665, 6.429244, 4.257455], [3.147195, 4.705617, 4.571225], [1.8877, 6.051642, 14.591925], [4.124129, 4.35423, 14.263971], [1.893043, 1.226967, 13.55598], [4.030889, 6.887639, 13.356309], [1.958315, 3.843442, 12.881652], [4.052688, 2.352206, 12.531279], [1.938287, 6.364954, 11.910883], [4.069137, 4.860432, 11.657207], [1.917708, 1.811135, 11.039409], [4.06626, 0.263062, 10.767606], [1.946118, 4.342432, 10.17713], [4.065041, 2.814022, 9.868127], [1.942544, 6.90071, 9.267049], [4.079302, 5.354046, 9.008226], [1.944368, 2.296161, 8.387364], [4.0718, 0.781075, 8.123432], [1.971477, 4.805147, 7.549953], [4.043406, 3.322815, 7.154846], [1.988232, 0.313853, 6.668852], [4.107738, 5.91185, 6.440858], [1.822444, 2.865184, 5.778162], [4.0478, 1.156729, 5.451543], [7.045854, 2.476553, 15.386552], [9.074401, 0.78522, 15.714127], [7.0419, 4.804083, 16.423093], [9.163119, 3.31494, 16.624863], [6.972761, 0.269527, 17.093629], [9.140311, 5.931743, 17.43051], [6.992006, 2.785031, 18.062811], [9.123346, 1.285359, 18.318983], [7.013772, 5.392592, 18.933292], [9.130933, 3.843722, 19.211262], [6.98828, 0.768419, 19.803057], [7.428156, 6.391027, 0.147076], [5.284418, 3.331658, 0.734333], [7.409421, 1.792437, 1.001565], [5.296751, 5.855511, 1.645788], [7.424999, 4.359815, 1.878019], [5.277578, 1.255743, 2.462088], [7.435355, 6.933739, 2.787309], [5.235838, 3.832289, 3.331632], [7.368982, 2.304461, 3.57382], [5.248436, 6.465999, 4.210042], [7.325515, 4.870213, 4.672107], [6.148414, 6.055031, 14.590104], [8.384287, 4.358021, 14.266151], [6.146804, 1.228837, 13.552754], [8.291957, 6.891475, 13.359569], [6.219397, 3.843411, 12.873596], [8.317017, 2.351459, 12.542846], [6.199775, 6.362517, 11.912928], [8.331889, 4.864229, 11.665151], [6.180378, 1.806436, 11.037329], [8.3252, 0.265225, 10.775621], [6.196634, 4.335904, 10.175137], [8.322597, 2.816066, 9.880553], [6.203823, 6.890011, 9.261452], [8.336895, 5.337793, 9.029658], [6.185405, 2.289005, 8.374144], [8.312193, 0.812272, 8.121619], [6.194489, 4.807252, 7.520574], [8.300573, 3.331894, 7.231787], [6.2203, 0.230657, 6.643445], [8.472129, 5.97434, 6.555439], [6.149971, 2.741176, 5.74137], [8.370235, 1.13368, 5.44009]]}}, {"cell": "Σ7(21-30) tilt boundary with one Hf", "site": "in place of one Ru, 0.2 Å from site 6, 12 neighbours at 2.60–3.01 Å and the next at 3.64", "energy_from_the_grain_eV": -0.193, "k_mesh": [4, 5, 2], "energy_eV": -528210.6008000458, "stress_GPa": [[-3.6294, 0.1309, -0.031], [0.1309, -3.0185, 0.4427], [-0.031, 0.4427, -1.2161]], "total_site_moment_bohr_magnetons": 0.0, "start_made_by": "relaxation in the learned potential PET-OMat", "start_angstrom": {"symbols": ["Ru", "Ru", "Ru", "Ru", "Ru", "Ru", "Ru", "Ru", "Ru", "Ru", "Ru", "Ru", "Ru", "Ru", "Ru", "Ru", "Ru", "Ru", "Ru", "Ru", "Ru", "Ru", "Ru", "Ru", "Ru", "Ru", "Ru", "Ru", "Ru", "Ru", "Ru", "Ru", "Ru", "Ru", "Ru", "Ru", "Ru", "Ru", "Ru", "Ru", "Ru", "Ru", "Ru", "Ru", "Ru", "Ru", "Ru", "Ru", "Ru", "Ru", "Ru", "Ru", "Ru", "Ru", "Ru", "Ru", "Ru", "Ru", "Ru", "Ru", "Ru", "Ru", "Ru", "Ru", "Ru", "Ru", "Ru", "Ru", "Ru", "Ru", "Hf", "Ru", "Ru", "Ru", "Ru", "Ru", "Ru", "Ru", "Ru", "Ru", "Ru", "Ru", "Ru", "Ru", "Ru", "Ru", "Ru", "Ru"], "cell": [[8.5232, 0.0, 0.0], [0.0, 7.153318, 0.0], [1.70464, 0.0, 19.963102]], "positions": [[2.770647, 2.450997, 15.404017], [4.797541, 0.786132, 15.73658], [2.765678, 4.790789, 16.455054], [4.900189, 3.300882, 16.624868], [2.716521, 0.245137, 17.134418], [4.885715, 5.910623, 17.462633], [2.744467, 2.771616, 18.097285], [4.871515, 1.269817, 18.349794], [2.763647, 5.372644, 18.965836], [4.883256, 3.825566, 19.230096], [2.746272, 0.751432, 19.842158], [3.182216, 6.379402, 0.170645], [1.044764, 3.309696, 0.777988], [3.164365, 1.761346, 1.041993], [1.055837, 5.862015, 1.664597], [3.186614, 4.360032, 1.922528], [1.042636, 1.223879, 2.537927], [3.212782, 6.887218, 2.87579], [1.025383, 3.838675, 3.370978], [3.13774, 2.346432, 3.565447], [1.123327, 6.379638, 4.269133], [3.150151, 4.688205, 4.607408], [1.901789, 6.092988, 14.587245], [4.016589, 4.426426, 14.301305], [1.872308, 1.254179, 13.543936], [4.033003, 6.918081, 13.33782], [1.952778, 3.859978, 12.812041], [4.004173, 2.348371, 12.505416], [1.926674, 6.400517, 11.890943], [4.025459, 4.899307, 11.61485], [1.904545, 1.828961, 10.989317], [4.040018, 0.2882, 10.734915], [1.92204, 4.360487, 10.114746], [4.041939, 2.840665, 9.84276], [1.917182, 6.916917, 9.228226], [4.056232, 5.371647, 8.958109], [1.907613, 2.316948, 8.345776], [4.037912, 0.81391, 8.082702], [1.918758, 4.830188, 7.458902], [4.010878, 3.338877, 7.126616], [1.939878, 0.283848, 6.634241], [4.078424, 5.949504, 6.434373], [1.840687, 2.816119, 5.741873], [4.083922, 1.129241, 5.397935], [7.084092, 2.409855, 15.427014], [9.085508, 0.75848, 15.741324], [7.034888, 4.765126, 16.425694], [9.17362, 3.297109, 16.673129], [6.982654, 0.243707, 17.14215], [9.140643, 5.904217, 17.471067], [7.000939, 2.768028, 18.095895], [9.13661, 1.267421, 18.354257], [7.022672, 5.366742, 18.958427], [9.144371, 3.823314, 19.244318], [7.007152, 0.751531, 19.840864], [7.442084, 6.377347, 0.173395], [5.303321, 3.308961, 0.777222], [7.426018, 1.761367, 1.044394], [5.316701, 5.861265, 1.661085], [7.448244, 4.360334, 1.926076], [5.30418, 1.223923, 2.537164], [7.473855, 6.886815, 2.878175], [5.286196, 3.838671, 3.369304], [7.398451, 2.346435, 3.566856], [5.383668, 6.379815, 4.267565], [7.410787, 4.688237, 4.607885], [6.163335, 6.133411, 14.64294], [8.47066, 4.375733, 14.316232], [6.14125, 1.254179, 13.550882], [8.29231, 6.892306, 13.346401], [6.222325, 3.918939, 13.037256], [8.346179, 2.346906, 12.48599], [6.186761, 6.420358, 11.880186], [8.351209, 4.889121, 11.615764], [6.162829, 1.824972, 10.98853], [8.311235, 0.285051, 10.736849], [6.178933, 4.360187, 10.096054], [8.301511, 2.838579, 9.841639], [6.179763, 6.920675, 9.234869], [8.32224, 5.368423, 8.960034], [6.168916, 2.320367, 8.344471], [8.299319, 0.813826, 8.082455], [6.181495, 4.832147, 7.470243], [8.274154, 3.338259, 7.124621], [6.201122, 0.286028, 6.630592], [8.33708, 5.949906, 6.43513], [6.099216, 2.818433, 5.741928], [8.346359, 1.129304, 5.39808]]}, "relaxed_by_dft_angstrom": {"symbols": ["Ru", "Ru", "Ru", "Ru", "Ru", "Ru", "Ru", "Ru", "Ru", "Ru", "Ru", "Ru", "Ru", "Ru", "Ru", "Ru", "Ru", "Ru", "Ru", "Ru", "Ru", "Ru", "Ru", "Ru", "Ru", "Ru", "Ru", "Ru", "Ru", "Ru", "Ru", "Ru", "Ru", "Ru", "Ru", "Ru", "Ru", "Ru", "Ru", "Ru", "Ru", "Ru", "Ru", "Ru", "Ru", "Ru", "Ru", "Ru", "Ru", "Ru", "Ru", "Ru", "Ru", "Ru", "Ru", "Ru", "Ru", "Ru", "Ru", "Ru", "Ru", "Ru", "Ru", "Ru", "Ru", "Ru", "Ru", "Ru", "Ru", "Ru", "Hf", "Ru", "Ru", "Ru", "Ru", "Ru", "Ru", "Ru", "Ru", "Ru", "Ru", "Ru", "Ru", "Ru", "Ru", "Ru", "Ru", "Ru"], "cell": [[8.5232, 0.0, 0.0], [0.0, 7.153318, 0.0], [1.70464, 0.0, 19.963102]], "positions": [[2.780756, 2.441527, 15.416363], [4.798767, 0.771778, 15.742109], [2.762052, 4.791404, 16.453599], [4.904089, 3.295275, 16.626772], [2.720695, 0.239295, 17.145454], [4.883124, 5.906646, 17.469307], [2.746221, 2.767096, 18.103238], [4.87475, 1.266987, 18.355234], [2.765368, 5.367569, 18.965978], [4.879276, 3.823746, 19.234063], [2.744425, 0.751171, 19.846124], [3.182696, 6.376913, 0.172081], [1.044067, 3.307461, 0.780349], [3.163999, 1.75972, 1.043804], [1.054512, 5.861237, 1.664534], [3.185552, 4.358678, 1.922238], [1.042068, 1.223352, 2.541547], [3.210741, 6.885879, 2.874328], [1.028584, 3.838417, 3.373606], [3.136628, 2.345986, 3.565737], [1.121734, 6.377683, 4.269564], [3.155821, 4.689354, 4.600819], [1.90826, 6.09504, 14.590905], [4.019983, 4.430655, 14.305392], [1.862433, 1.272315, 13.558319], [4.042366, 6.916756, 13.342326], [1.949688, 3.869967, 12.797977], [3.995165, 2.343981, 12.496499], [1.925414, 6.405236, 11.893257], [4.021086, 4.905508, 11.609027], [1.904102, 1.827262, 10.982669], [4.039647, 0.293095, 10.736512], [1.924388, 4.3635, 10.110839], [4.04182, 2.84365, 9.842104], [1.914411, 6.914791, 9.228882], [4.060383, 5.369992, 8.954301], [1.908023, 2.315976, 8.342186], [4.038214, 0.816799, 8.084735], [1.917632, 4.829155, 7.450072], [4.011803, 3.342658, 7.126563], [1.939778, 0.284967, 6.636508], [4.08099, 5.950825, 6.433742], [1.842382, 2.815148, 5.74007], [4.081725, 1.130122, 5.399871], [7.082058, 2.397485, 15.437311], [9.080782, 0.75192, 15.750041], [7.034067, 4.769575, 16.426259], [9.171812, 3.291989, 16.672266], [6.985338, 0.237268, 17.153697], [9.135929, 5.906156, 17.479033], [6.998519, 2.767481, 18.101988], [9.137897, 1.270257, 18.356721], [7.025052, 5.362976, 18.963693], [9.141526, 3.821639, 19.246021], [7.006166, 0.748257, 19.841821], [7.442172, 6.376481, 0.175853], [5.303363, 3.308212, 0.779111], [7.424049, 1.760821, 1.046399], [5.31502, 5.857838, 1.663983], [7.449409, 4.36037, 1.927405], [5.305333, 1.222741, 2.543272], [7.471703, 6.885499, 2.878718], [5.287589, 3.835735, 3.3714], [7.398995, 2.34712, 3.567717], [5.380473, 6.375426, 4.269005], [7.413902, 4.691236, 4.603035], [6.181438, 6.126304, 14.621947], [8.465733, 4.373585, 14.323129], [6.140402, 1.26017, 13.557905], [8.295115, 6.896414, 13.343679], [6.204199, 3.922774, 12.989473], [8.352717, 2.348777, 12.462838], [6.186206, 6.429021, 11.871409], [8.356375, 4.894319, 11.610965], [6.162864, 1.825743, 10.989288], [8.309902, 0.287761, 10.735081], [6.180994, 4.366099, 10.091945], [8.301039, 2.843096, 9.842093], [6.178722, 6.921712, 9.235126], [8.321443, 5.366154, 8.955756], [6.168995, 2.326204, 8.348056], [8.295988, 0.817509, 8.082081], [6.182869, 4.833019, 7.466114], [8.275718, 3.341858, 7.120996], [6.198778, 0.290048, 6.627807], [8.338309, 5.952548, 6.434683], [6.099157, 2.818209, 5.741808], [8.34519, 1.130963, 5.399091]]}}, {"cell": "clean (11-22) twin boundary", "k_mesh": [5, 5, 2], "energy_eV": -471251.61963105586, "stress_GPa": [[1.8758, 0.0, -0.0], [0.0, 1.0378, 0.0626], [-0.0, 0.0626, -0.0302]], "total_site_moment_bohr_magnetons": 0.0, "start_made_by": "relaxation in the learned potential PET-OMat", "start_angstrom": {"symbols": ["Ru", "Ru", "Ru", "Ru", "Ru", "Ru", "Ru", "Ru", "Ru", "Ru", "Ru", "Ru", "Ru", "Ru", "Ru", "Ru", "Ru", "Ru", "Ru", "Ru", "Ru", "Ru", "Ru", "Ru", "Ru", "Ru", "Ru", "Ru", "Ru", "Ru", "Ru", "Ru", "Ru", "Ru", "Ru", "Ru", "Ru", "Ru", "Ru", "Ru", "Ru", "Ru", "Ru", "Ru", "Ru", "Ru", "Ru", "Ru", "Ru", "Ru", "Ru", "Ru", "Ru", "Ru", "Ru", "Ru", "Ru", "Ru", "Ru", "Ru", "Ru", "Ru", "Ru", "Ru", "Ru", "Ru", "Ru", "Ru", "Ru", "Ru", "Ru", "Ru", "Ru", "Ru", "Ru", "Ru", "Ru", "Ru", "Ru", "Ru"], "cell": [[4.682946, 5.046903, -0.0], [-4.682946, 5.046903, -0.0], [0.0, -1.429956, 23.09771]], "positions": [[1.936356, 5.600171, 18.012226], [-1.932537, 3.076719, 18.012226], [-0.398132, -0.16113, 19.093845], [0.40195, 2.362321, 19.093845], [1.94678, 4.169196, 20.263036], [-1.942961, 1.645745, 20.263036], [-0.384989, 3.447389, 21.38852], [0.388808, 0.923937, 21.38852], [-2.73082, 2.715819, 22.542495], [2.734638, 5.239271, 22.542495], [-0.389347, 8.474634, 0.574299], [0.393165, 5.951182, 0.574299], [1.956483, 2.696162, 1.728274], [-1.952665, 5.219613, 1.728274], [-0.394693, 7.021257, 2.853759], [-4.284434, 4.497806, 2.853759], [-2.739604, 6.30468, 4.02295], [2.743423, 3.781229, 4.02295], [-0.405117, 5.590282, 5.104569], [0.408935, 8.113734, 5.104569], [-0.401537, 6.307587, 16.762403], [0.405355, 3.784136, 16.762403], [1.936608, 5.595296, 15.511534], [2.750156, 3.071845, 15.511534], [-0.398147, 4.881123, 14.43096], [0.401965, 2.357672, 14.43096], [1.9464, 4.161735, 13.259635], [-1.942581, 1.638284, 13.259635], [-0.386938, 3.440941, 12.138965], [0.390757, 5.964393, 12.138965], [1.954535, 2.702609, 10.977829], [2.73223, 5.22606, 10.977829], [-0.395073, 1.981815, 9.85716], [0.398891, 4.505266, 9.85716], [1.943326, 6.30933, 8.685835], [2.743438, 3.785878, 8.685835], [-0.404865, 5.595157, 7.605261], [0.408683, 3.071705, 7.605261], [1.939936, 4.882866, 6.354392], [-1.936118, 7.406317, 6.354392], [-2.74659, 5.600171, 18.012226], [2.750408, 3.076719, 18.012226], [-0.398132, 4.885773, 19.093845], [0.40195, 7.409224, 19.093845], [-2.736166, 4.169196, 20.263036], [-1.942961, 6.692647, 20.263036], [4.297956, 3.447389, 21.38852], [0.388808, 5.97084, 21.38852], [1.952126, 2.715819, 22.542495], [-1.948308, 5.239271, 22.542495], [-0.389347, 3.427731, 0.574299], [0.393165, 0.904279, 0.574299], [1.956483, 7.743064, 1.728274], [2.730281, 5.219613, 1.728274], [-0.394693, 1.974354, 2.853759], [0.398511, 4.497806, 2.853759], [1.943341, 6.30468, 4.02295], [-1.939523, 3.781229, 4.02295], [-0.405117, 0.54338, 5.104569], [0.408935, 3.066831, 5.104569], [-0.401537, 1.260684, 16.762403], [-4.277591, 3.784136, 16.762403], [-2.746338, 5.595296, 15.511534], [-1.93279, 3.071845, 15.511534], [-0.398147, -0.16578, 14.43096], [0.401965, 7.404574, 14.43096], [-2.736546, 4.161735, 13.259635], [-1.942581, 6.685187, 13.259635], [-0.386938, 8.487844, 12.138965], [0.390757, 0.91749, 12.138965], [-2.728411, 2.702609, 10.977829], [-1.950716, 5.22606, 10.977829], [-0.395073, 7.028718, 9.85716], [-4.284054, 4.505266, 9.85716], [-2.73962, 6.30933, 8.685835], [-1.939508, 3.785878, 8.685835], [-0.404865, 0.548254, 7.605261], [0.408683, 8.118608, 7.605261], [-2.743009, 4.882866, 6.354392], [-1.936118, 2.359414, 6.354392]]}, "relaxed_by_dft_angstrom": {"symbols": ["Ru", "Ru", "Ru", "Ru", "Ru", "Ru", "Ru", "Ru", "Ru", "Ru", "Ru", "Ru", "Ru", "Ru", "Ru", "Ru", "Ru", "Ru", "Ru", "Ru", "Ru", "Ru", "Ru", "Ru", "Ru", "Ru", "Ru", "Ru", "Ru", "Ru", "Ru", "Ru", "Ru", "Ru", "Ru", "Ru", "Ru", "Ru", "Ru", "Ru", "Ru", "Ru", "Ru", "Ru", "Ru", "Ru", "Ru", "Ru", "Ru", "Ru", "Ru", "Ru", "Ru", "Ru", "Ru", "Ru", "Ru", "Ru", "Ru", "Ru", "Ru", "Ru", "Ru", "Ru", "Ru", "Ru", "Ru", "Ru", "Ru", "Ru", "Ru", "Ru", "Ru", "Ru", "Ru", "Ru", "Ru", "Ru", "Ru", "Ru"], "cell": [[4.682946, 5.046903, 0.0], [-4.682946, 5.046903, 0.0], [0.0, -1.429956, 23.09771]], "positions": [[1.939258, 5.599033, 18.01309], [-1.93544, 3.075581, 18.01309], [-0.406529, -0.155664, 19.085657], [0.410347, 2.367787, 19.085657], [1.948109, 4.169616, 20.267463], [-1.94429, 1.646165, 20.267463], [-0.388038, 3.449269, 21.385978], [0.391856, 0.925818, 21.385978], [-2.73107, 2.711311, 22.546359], [2.734889, 5.234763, 22.546359], [-0.389597, 8.479142, 0.570435], [0.393416, 5.95569, 0.570435], [1.953435, 2.694281, 1.730817], [-1.949617, 5.217732, 1.730817], [-0.393364, 7.020837, 2.849332], [-4.285763, 4.497385, 2.849332], [-2.748002, 6.299214, 4.031138], [2.75182, 3.775763, 4.031138], [-0.402215, 5.59142, 5.103704], [0.406033, 8.114872, 5.103704], [-0.407131, 6.328487, 16.761617], [0.41095, 3.805036, 16.761617], [1.941139, 5.592477, 15.512982], [2.745625, 3.069026, 15.512982], [-0.407214, 4.881771, 14.439165], [0.411032, 2.35832, 14.439165], [1.949992, 4.158378, 13.253565], [-1.946174, 1.634926, 13.253565], [-0.389799, 3.446224, 12.144681], [0.393618, 5.969675, 12.144681], [1.951674, 2.697327, 10.972114], [2.735091, 5.220778, 10.972114], [-0.391481, 1.985172, 9.86323], [0.395299, 4.508624, 9.86323], [1.934259, 6.308682, 8.67763], [2.752505, 3.78523, 8.67763], [-0.400334, 5.597976, 7.603812], [0.404152, 3.074524, 7.603812], [1.934342, 4.861966, 6.355178], [-1.930523, 7.385417, 6.355178], [-2.743688, 5.599033, 18.01309], [2.747506, 3.075581, 18.01309], [-0.406529, 4.891239, 19.085657], [0.410347, 7.41469, 19.085657], [-2.734837, 4.169616, 20.267463], [-1.94429, 6.693068, 20.267463], [4.294908, 3.449269, 21.385978], [0.391856, 5.972721, 21.385978], [1.951876, 2.711311, 22.546359], [-1.948057, 5.234763, 22.546359], [-0.389597, 3.432239, 0.570435], [0.393416, 0.908787, 0.570435], [1.953435, 7.741184, 1.730817], [2.733329, 5.217732, 1.730817], [-0.393364, 1.973934, 2.849332], [0.397183, 4.497385, 2.849332], [1.934944, 6.299214, 4.031138], [-1.931126, 3.775763, 4.031138], [-0.402215, 0.544517, 5.103704], [0.406033, 3.067969, 5.103704], [-0.407131, 1.281584, 16.761617], [-4.271996, 3.805036, 16.761617], [-2.741807, 5.592477, 15.512982], [-1.937321, 3.069026, 15.512982], [-0.407214, -0.165132, 14.439165], [0.411032, 7.405223, 14.439165], [-2.732954, 4.158378, 13.253565], [-1.946174, 6.681829, 13.253565], [-0.389799, 8.493127, 12.144681], [0.393618, 0.922772, 12.144681], [-2.731272, 2.697327, 10.972114], [-1.947855, 5.220778, 10.972114], [-0.391481, 7.032075, 9.86323], [-4.287647, 4.508624, 9.86323], [-2.748687, 6.308682, 8.67763], [-1.930441, 3.78523, 8.67763], [-0.400334, 0.551073, 7.603812], [0.404152, 8.121427, 7.603812], [-2.748604, 4.861966, 6.355178], [-1.930523, 2.338514, 6.355178]]}}, {"cell": "(11-22) twin boundary with one Hf", "site": "in place of one Ru, 0.1 Å from site 3, with like sites only 2.65 Å apart, 12 neighbours at 2.68–2.81 Å and the next at 3.71", "energy_from_the_grain_eV": -0.423, "k_mesh": [5, 5, 2], "energy_eV": -481095.10310406255, "stress_GPa": [[0.1363, -0.2768, 0.012], [-0.2768, -1.0763, 0.0788], [0.012, 0.0788, -1.6445]], "total_site_moment_bohr_magnetons": 0.0, "start_made_by": "relaxation in the learned potential PET-OMat", "start_angstrom": {"symbols": ["Ru", "Ru", "Ru", "Ru", "Ru", "Ru", "Ru", "Ru", "Ru", "Ru", "Ru", "Ru", "Ru", "Ru", "Ru", "Ru", "Ru", "Ru", "Ru", "Ru", "Ru", "Ru", "Ru", "Ru", "Ru", "Ru", "Ru", "Ru", "Ru", "Ru", "Ru", "Ru", "Ru", "Ru", "Ru", "Ru", "Ru", "Ru", "Ru", "Ru", "Ru", "Ru", "Ru", "Ru", "Ru", "Ru", "Ru", "Ru", "Ru", "Ru", "Ru", "Ru", "Ru", "Ru", "Ru", "Ru", "Ru", "Ru", "Ru", "Ru", "Ru", "Hf", "Ru", "Ru", "Ru", "Ru", "Ru", "Ru", "Ru", "Ru", "Ru", "Ru", "Ru", "Ru", "Ru", "Ru", "Ru", "Ru", "Ru", "Ru"], "cell": [[4.682946, 5.046903, 0.0], [-4.682946, 5.046903, 0.0], [0.0, -1.429956, 23.09771]], "positions": [[1.950734, 5.60963, 18.023868], [-1.887551, 3.081497, 18.051433], [-0.419805, -0.144601, 19.130356], [0.419199, 2.350486, 19.111569], [1.951063, 4.178915, 20.290373], [-1.944797, 1.659603, 20.293174], [-0.386703, 3.450583, 21.413798], [0.398237, 0.932793, 21.420329], [-2.729722, 2.716254, 22.568195], [2.740914, 5.240368, 22.56739], [-0.388295, 8.483279, 0.592026], [0.397199, 5.961284, 0.585883], [1.955603, 2.698699, 1.745864], [-1.946222, 5.222895, 1.744784], [-0.390285, 7.024318, 2.860236], [-4.282749, 4.501041, 2.861333], [-2.745118, 6.303015, 4.03896], [2.75471, 3.779766, 4.039355], [-0.398243, 5.595058, 5.108588], [0.408154, 8.118202, 5.108532], [-0.452171, 6.245994, 16.76629], [0.429253, 3.799561, 16.76581], [1.953413, 5.60139, 15.512039], [2.693693, 3.069458, 15.505159], [-0.393451, 4.886133, 14.419106], [0.418668, 2.339248, 14.421901], [1.952369, 4.165704, 13.240208], [-1.947748, 1.646081, 13.237606], [-0.388827, 3.445929, 12.126443], [0.393227, 5.965738, 12.124173], [1.954252, 2.7015, 10.9663], [2.740682, 5.224906, 10.961566], [-0.388205, 1.988992, 9.852886], [0.398298, 4.512057, 9.85788], [1.936985, 6.312662, 8.674313], [2.754216, 3.788422, 8.673263], [-0.396813, 5.600062, 7.60326], [0.407276, 3.076697, 7.60038], [1.937547, 4.864629, 6.356115], [-1.92782, 7.387014, 6.357069], [-2.72046, 5.622953, 18.04771], [2.697149, 3.077912, 18.029925], [-0.392443, 4.897325, 19.115966], [0.420138, 7.390437, 19.151081], [-2.729646, 4.176395, 20.27088], [-1.939424, 6.706326, 20.294182], [4.299378, 3.456706, 21.416332], [0.39163, 5.970853, 21.416775], [1.954877, 2.716556, 22.561522], [-1.947263, 5.237224, 22.563925], [-0.385947, 3.437494, 0.590433], [0.396307, 0.912205, 0.589374], [1.956434, 7.746682, 1.744238], [2.734902, 5.222193, 1.744671], [-0.39127, 1.977499, 2.86129], [0.400586, 4.500027, 2.862192], [1.937612, 6.303056, 4.039726], [-1.928526, 3.780007, 4.039751], [-0.398455, 0.547925, 5.108421], [0.407946, 3.071075, 5.108385], [-0.396988, 1.331486, 16.766522], [-4.222116, 3.711407, 16.766573], [-2.719581, 5.615584, 15.487859], [-1.891261, 3.073656, 15.484843], [-0.41996, -0.156275, 14.405253], [0.419987, 7.37848, 14.383988], [-2.728205, 4.163597, 13.259688], [-1.94212, 6.69283, 13.235779], [-0.385502, 8.499129, 12.123893], [0.399745, 0.92773, 12.120461], [-2.730553, 2.701135, 10.960064], [-1.947369, 5.221403, 10.96467], [-0.390486, 7.034695, 9.851331], [-4.285232, 4.509803, 9.854328], [-2.746644, 6.311767, 8.672514], [-1.927163, 3.788764, 8.673613], [-0.397519, 0.553537, 7.60218], [0.406766, 8.123995, 7.601023], [-2.7453, 4.864765, 6.357301], [-1.928289, 2.340531, 6.35708]]}, "relaxed_by_dft_angstrom": {"symbols": ["Ru", "Ru", "Ru", "Ru", "Ru", "Ru", "Ru", "Ru", "Ru", "Ru", "Ru", "Ru", "Ru", "Ru", "Ru", "Ru", "Ru", "Ru", "Ru", "Ru", "Ru", "Ru", "Ru", "Ru", "Ru", "Ru", "Ru", "Ru", "Ru", "Ru", "Ru", "Ru", "Ru", "Ru", "Ru", "Ru", "Ru", "Ru", "Ru", "Ru", "Ru", "Ru", "Ru", "Ru", "Ru", "Ru", "Ru", "Ru", "Ru", "Ru", "Ru", "Ru", "Ru", "Ru", "Ru", "Ru", "Ru", "Ru", "Ru", "Ru", "Ru", "Hf", "Ru", "Ru", "Ru", "Ru", "Ru", "Ru", "Ru", "Ru", "Ru", "Ru", "Ru", "Ru", "Ru", "Ru", "Ru", "Ru", "Ru", "Ru"], "cell": [[4.682946, 5.046903, 0.0], [-4.682946, 5.046903, 0.0], [0.0, -1.429956, 23.09771]], "positions": [[1.954398, 5.611701, 18.013359], [-1.885826, 3.080561, 18.0517], [-0.41327, -0.148184, 19.126855], [0.419352, 2.342711, 19.106159], [1.950311, 4.17868, 20.287837], [-1.949372, 1.657667, 20.290362], [-0.388602, 3.445402, 21.412483], [0.400345, 0.929756, 21.419213], [-2.729094, 2.720062, 22.56736], [2.739226, 5.2399, 22.56488], [-0.38898, 8.480588, 0.592475], [0.398452, 5.961534, 0.587095], [1.954823, 2.699526, 1.745104], [-1.947293, 5.224938, 1.743752], [-0.389844, 7.026514, 2.860901], [-4.283271, 4.502485, 2.860753], [-2.745844, 6.30033, 4.03749], [2.75345, 3.779085, 4.039313], [-0.399369, 5.594769, 5.111571], [0.408111, 8.118819, 5.108846], [-0.455388, 6.239746, 16.76685], [0.416801, 3.811749, 16.76547], [1.957534, 5.605419, 15.52211], [2.696575, 3.079944, 15.505032], [-0.388474, 4.885218, 14.418785], [0.420733, 2.334517, 14.427691], [1.952769, 4.166925, 13.241504], [-1.950212, 1.645801, 13.239605], [-0.390873, 3.440894, 12.12791], [0.394046, 5.958915, 12.13083], [1.955176, 2.699155, 10.970734], [2.739604, 5.226382, 10.963002], [-0.388712, 1.991029, 9.852112], [0.400221, 4.514533, 9.858426], [1.936475, 6.309939, 8.676656], [2.755537, 3.790568, 8.674049], [-0.397675, 5.599944, 7.603857], [0.406714, 3.075927, 7.601041], [1.937516, 4.865505, 6.3577], [-1.928784, 7.389552, 6.357951], [-2.717722, 5.622838, 18.050694], [2.696852, 3.086554, 18.029486], [-0.388872, 4.894937, 19.116163], [0.414693, 7.388191, 19.150164], [-2.729371, 4.168423, 20.270015], [-1.940039, 6.704716, 20.290293], [4.300559, 3.456784, 21.416251], [0.392015, 5.963918, 21.409385], [1.954541, 2.713042, 22.557725], [-1.94906, 5.240635, 22.563868], [-0.38668, 3.438145, 0.591793], [0.396709, 0.907308, 0.589466], [1.955441, 7.744822, 1.741693], [2.735422, 5.223738, 1.745207], [-0.391167, 1.978041, 2.860759], [0.399358, 4.498613, 2.862938], [1.936117, 6.303914, 4.039763], [-1.927165, 3.781094, 4.041109], [-0.399982, 0.548512, 5.108754], [0.40851, 3.070752, 5.108543], [-0.383806, 1.338331, 16.765997], [-4.240548, 3.719047, 16.766973], [-2.716288, 5.61753, 15.483516], [-1.887705, 3.074131, 15.483242], [-0.413061, -0.156241, 14.408399], [0.416148, 7.379151, 14.385832], [-2.727395, 4.156921, 13.260505], [-1.940173, 6.693085, 13.239401], [-0.38364, 8.499619, 12.123358], [0.401589, 0.925962, 12.120274], [-2.72953, 2.706783, 10.960342], [-1.948207, 5.227254, 10.964517], [-0.390178, 7.03327, 9.852052], [-4.28488, 4.507652, 9.853896], [-2.747061, 6.312692, 8.672637], [-1.929316, 3.789676, 8.674521], [-0.398001, 0.553826, 7.600342], [0.40666, 8.123479, 7.602655], [-2.745642, 4.865477, 6.358431], [-1.929511, 2.343004, 6.353775]]}}, {"cell": "(11-22) twin boundary with one Hf", "site": "in place of one Ru, 0.1 Å from site 1, with like sites only 2.50 Å apart, 11 neighbours at 2.56–2.82 Å and the next at 3.57", "energy_from_the_grain_eV": -0.104, "k_mesh": [5, 5, 2], "energy_eV": -481094.77771949477, "stress_GPa": [[0.1713, -0.0518, -0.2817], [-0.0518, -0.8909, 0.2195], [-0.2817, 0.2195, -1.951]], "total_site_moment_bohr_magnetons": 0.0, "start_made_by": "relaxation in the learned potential PET-OMat", "start_angstrom": {"symbols": ["Ru", "Ru", "Ru", "Ru", "Ru", "Ru", "Ru", "Ru", "Ru", "Ru", "Ru", "Ru", "Ru", "Ru", "Ru", "Ru", "Ru", "Ru", "Ru", "Ru", "Ru", "Ru", "Ru", "Ru", "Ru", "Ru", "Ru", "Ru", "Ru", "Ru", "Ru", "Ru", "Ru", "Ru", "Ru", "Ru", "Ru", "Ru", "Ru", "Ru", "Ru", "Ru", "Ru", "Ru", "Ru", "Ru", "Ru", "Ru", "Ru", "Ru", "Ru", "Ru", "Ru", "Ru", "Ru", "Ru", "Ru", "Ru", "Ru", "Ru", "Ru", "Ru", "Ru", "Ru", "Ru", "Ru", "Ru", "Ru", "Ru", "Ru", "Ru", "Ru", "Ru", "Ru", "Ru", "Ru", "Hf", "Ru", "Ru", "Ru"], "cell": [[4.682946, 5.046903, 0.0], [-4.682946, 5.046903, 0.0], [0.0, -1.429956, 23.09771]], "positions": [[1.94233, 5.601549, 18.021756], [-1.931267, 3.078347, 18.021046], [-0.403923, -0.152082, 19.09085], [0.413035, 2.370435, 19.089968], [1.948437, 4.172722, 20.268961], [-1.943235, 1.650012, 20.268603], [-0.389661, 3.45445, 21.383943], [0.390185, 0.930116, 21.384006], [-2.732878, 2.714354, 22.539789], [2.732678, 5.23781, 22.541528], [-0.396043, 8.482139, 0.558514], [0.388994, 5.959851, 0.565887], [1.944475, 2.701151, 1.720844], [-1.955666, 5.224155, 1.720913], [-0.399851, 7.027641, 2.843837], [-4.283163, 4.490035, 2.812078], [-2.759697, 6.299357, 4.024213], [2.723278, 3.766034, 4.013386], [-0.411484, 5.607254, 5.09514], [0.39181, 8.142777, 5.113302], [-0.40017, 6.330487, 16.775725], [0.417071, 3.805509, 16.772786], [1.951223, 5.590121, 15.527881], [2.755388, 3.067665, 15.528533], [-0.397159, 4.880045, 14.455246], [0.422412, 2.357776, 14.46207], [1.964093, 4.158223, 13.273565], [-1.931791, 1.632162, 13.276055], [-0.370823, 3.448279, 12.172664], [0.408487, 5.969669, 12.170996], [1.965568, 2.68716, 10.999759], [2.755742, 5.21887, 10.981677], [-0.38843, 2.017058, 9.924971], [0.408841, 4.517645, 9.90097], [1.935722, 6.30993, 8.725646], [2.739892, 3.754882, 8.709805], [-0.404869, 5.598907, 7.617851], [0.417424, 3.137932, 7.616267], [1.897103, 4.863175, 6.297021], [-1.935526, 7.399146, 6.373854], [-2.740195, 5.601954, 18.021771], [2.751814, 3.07884, 18.021601], [-0.403975, 4.894528, 19.091208], [0.412721, 7.41699, 19.08976], [-2.735163, 4.172957, 20.268964], [-1.943936, 6.696303, 20.2693], [4.293166, 3.452322, 21.382792], [0.391396, 5.976211, 21.383861], [1.947729, 2.715293, 22.541928], [-1.951241, 5.238111, 22.541178], [-0.393432, 3.437554, 0.563076], [0.38965, 0.912021, 0.556666], [1.945801, 7.746439, 1.716298], [2.724634, 5.220978, 1.719557], [-0.394131, 1.985466, 2.820424], [0.387456, 4.501769, 2.844006], [1.91863, 6.30488, 4.025488], [-1.938235, 3.778334, 4.001442], [-0.42471, 0.536097, 4.999079], [0.376228, 3.057591, 5.111982], [-0.400336, 1.282682, 16.775061], [-4.265054, 3.805953, 16.774236], [-2.730186, 5.591454, 15.527204], [-1.927756, 3.066978, 15.526651], [-0.395929, -0.165586, 14.458101], [0.421554, 7.402538, 14.461322], [-2.723154, 4.156129, 13.276593], [-1.933526, 6.679906, 13.269087], [-0.380851, 8.488948, 12.180954], [0.405497, 0.91775, 12.174883], [-2.712131, 2.68576, 10.996844], [-1.930747, 5.211406, 11.001806], [-0.380126, 7.046718, 9.88369], [-4.264824, 4.489905, 9.913503], [-2.680502, 6.307486, 8.718981], [-1.920853, 3.781484, 8.688484], [-0.341358, 0.561717, 7.545146], [0.454039, 8.061539, 7.627569], [-2.705574, 4.866137, 6.332675], [-1.964033, 2.357851, 6.318475]]}, "relaxed_by_dft_angstrom": {"symbols": ["Ru", "Ru", "Ru", "Ru", "Ru", "Ru", "Ru", "Ru", "Ru", "Ru", "Ru", "Ru", "Ru", "Ru", "Ru", "Ru", "Ru", "Ru", "Ru", "Ru", "Ru", "Ru", "Ru", "Ru", "Ru", "Ru", "Ru", "Ru", "Ru", "Ru", "Ru", "Ru", "Ru", "Ru", "Ru", "Ru", "Ru", "Ru", "Ru", "Ru", "Ru", "Ru", "Ru", "Ru", "Ru", "Ru", "Ru", "Ru", "Ru", "Ru", "Ru", "Ru", "Ru", "Ru", "Ru", "Ru", "Ru", "Ru", "Ru", "Ru", "Ru", "Ru", "Ru", "Ru", "Ru", "Ru", "Ru", "Ru", "Ru", "Ru", "Ru", "Ru", "Ru", "Ru", "Ru", "Ru", "Hf", "Ru", "Ru", "Ru"], "cell": [[4.682946, 5.046903, 0.0], [-4.682946, 5.046903, 0.0], [0.0, -1.429956, 23.09771]], "positions": [[1.94213, 5.600812, 18.019632], [-1.932838, 3.077403, 18.021605], [-0.40503, -0.152787, 19.090617], [0.414047, 2.37096, 19.089809], [1.949818, 4.171848, 20.268988], [-1.94561, 1.649952, 20.268191], [-0.389244, 3.454599, 21.381035], [0.389709, 0.929482, 21.383951], [-2.733595, 2.716301, 22.540493], [2.732336, 5.238301, 22.541103], [-0.39493, 8.482646, 0.554799], [0.388749, 5.962363, 0.56613], [1.942134, 2.702737, 1.720083], [-1.954499, 5.22626, 1.720032], [-0.401091, 7.032602, 2.839543], [-4.281238, 4.492574, 2.810385], [-2.755152, 6.30592, 4.028315], [2.720374, 3.765526, 4.00546], [-0.411454, 5.603445, 5.091523], [0.388897, 8.138533, 5.118363], [-0.400116, 6.329321, 16.776713], [0.414511, 3.803801, 16.773618], [1.951025, 5.587923, 15.529256], [2.756939, 3.065858, 15.528323], [-0.398451, 4.876859, 14.455912], [0.422065, 2.359699, 14.463], [1.963398, 4.153905, 13.276441], [-1.93073, 1.628881, 13.277618], [-0.369567, 3.450721, 12.164929], [0.409452, 5.969231, 12.171531], [1.965239, 2.685279, 11.006309], [2.755439, 5.225728, 10.980617], [-0.388242, 2.007558, 9.925492], [0.414537, 4.514698, 9.898291], [1.937801, 6.306918, 8.727439], [2.740497, 3.745122, 8.721841], [-0.398521, 5.592448, 7.603068], [0.425557, 3.139637, 7.619185], [1.914175, 4.87016, 6.299966], [-1.92263, 7.401023, 6.380649], [-2.740421, 5.601136, 18.019495], [2.750315, 3.07807, 18.02036], [-0.405901, 4.892349, 19.092096], [0.412157, 7.414977, 19.0898], [-2.735732, 4.172731, 20.268826], [-1.945892, 6.695222, 20.267989], [4.293181, 3.45184, 21.381808], [0.392471, 5.975415, 21.383233], [1.946238, 2.715002, 22.541501], [-1.950819, 5.237746, 22.539778], [-0.391764, 3.434983, 0.560583], [0.388975, 0.912642, 0.557737], [1.943519, 7.752359, 1.716244], [2.726116, 5.221468, 1.722749], [-0.393125, 1.985431, 2.821915], [0.388466, 4.505734, 2.844056], [1.916141, 6.308939, 4.029752], [-1.941459, 3.776844, 3.99653], [-0.432992, 0.535066, 4.990149], [0.374166, 3.06779, 5.123232], [-0.400942, 1.280955, 16.775156], [-4.265687, 3.803274, 16.776297], [-2.732078, 5.590487, 15.527112], [-1.927191, 3.067726, 15.52543], [-0.397188, -0.160906, 14.460001], [0.420059, 7.402349, 14.465999], [-2.723302, 4.155289, 13.278156], [-1.933503, 6.681453, 13.267134], [-0.381534, 8.482579, 12.18221], [0.402819, 0.909176, 12.178891], [-2.708469, 2.682838, 10.995839], [-1.933984, 5.211147, 11.004996], [-0.383647, 7.046492, 9.880573], [-4.27048, 4.491986, 9.911438], [-2.672597, 6.30704, 8.728641], [-1.917416, 3.786915, 8.6748], [-0.350672, 0.553524, 7.545002], [0.455499, 8.056069, 7.63681], [-2.716585, 4.878242, 6.321226], [-1.965725, 2.377514, 6.319756]]}}, {"cell": "(11-22) twin boundary with one Hf", "site": "in place of one Ru, 0.0 Å from site 2, with like sites only 2.65 Å apart, 12 neighbours at 2.68–2.79 Å and the next at 3.71", "energy_from_the_grain_eV": -0.056, "k_mesh": [5, 5, 2], "energy_eV": -481094.7298735965, "stress_GPa": [[0.098, 0.0216, 0.0752], [0.0216, -1.0418, 0.0627], [0.0752, 0.0627, -1.925]], "total_site_moment_bohr_magnetons": 0.0, "start_made_by": "relaxation in the learned potential PET-OMat", "start_angstrom": {"symbols": ["Ru", "Ru", "Ru", "Ru", "Ru", "Ru", "Ru", "Ru", "Ru", "Ru", "Ru", "Ru", "Ru", "Ru", "Ru", "Ru", "Ru", "Ru", "Ru", "Ru", "Ru", "Ru", "Ru", "Ru", "Ru", "Ru", "Ru", "Ru", "Ru", "Ru", "Ru", "Ru", "Ru", "Ru", "Ru", "Ru", "Ru", "Ru", "Ru", "Ru", "Ru", "Ru", "Ru", "Ru", "Ru", "Ru", "Ru", "Ru", "Ru", "Ru", "Ru", "Ru", "Ru", "Ru", "Ru", "Ru", "Ru", "Hf", "Ru", "Ru", "Ru", "Ru", "Ru", "Ru", "Ru", "Ru", "Ru", "Ru", "Ru", "Ru", "Ru", "Ru", "Ru", "Ru", "Ru", "Ru", "Ru", "Ru", "Ru", "Ru"], "cell": [[4.682946, 5.046903, 0.0], [-4.682946, 5.046903, 0.0], [0.0, -1.429956, 23.09771]], "positions": [[1.941683, 5.600266, 18.010308], [-1.93176, 3.077282, 18.009315], [-0.403667, -0.154656, 19.079132], [0.413715, 2.368206, 19.079194], [1.951327, 4.170347, 20.255532], [-1.940555, 1.648701, 20.256171], [-0.386121, 3.450551, 21.37309], [0.394041, 0.928839, 21.374816], [-2.725002, 2.710727, 22.524471], [2.74554, 5.233727, 22.517188], [-0.385909, 8.479402, 0.551377], [0.390223, 5.948389, 0.553447], [1.96492, 2.705671, 1.711945], [-1.93017, 5.248313, 1.677793], [-0.380555, 7.029305, 2.854765], [-4.316078, 4.498878, 2.826686], [-2.744988, 6.361944, 4.03761], [2.766135, 3.784695, 4.026912], [-0.342532, 5.655699, 5.140289], [0.354015, 8.155857, 5.135008], [-0.404467, 6.327968, 16.762606], [0.413284, 3.803887, 16.763135], [1.943357, 5.590391, 15.517139], [2.747696, 3.067383, 15.517404], [-0.405586, 4.879705, 14.44716], [0.412757, 2.355362, 14.447921], [1.951079, 4.156159, 13.266223], [-1.943841, 1.632034, 13.265811], [-0.388748, 3.443118, 12.158599], [0.395292, 5.965781, 12.159711], [1.95181, 2.694096, 10.991214], [2.736009, 5.216031, 10.992798], [-0.391368, 1.976083, 9.881737], [0.396851, 4.502848, 9.883361], [1.934621, 6.300021, 8.712467], [2.753836, 3.785998, 8.709071], [-0.414469, 5.586618, 7.626958], [0.39714, 3.070642, 7.621986], [1.952279, 4.86488, 6.382011], [-1.918446, 7.38225, 6.362989], [-2.740642, 5.60098, 18.011636], [2.751665, 3.077453, 18.009096], [-0.403585, 4.891818, 19.081756], [0.412582, 7.415292, 19.080073], [-2.732349, 4.172267, 20.254454], [-1.940387, 6.694311, 20.260331], [4.298763, 3.450294, 21.378913], [0.398284, 5.974224, 21.371566], [1.954338, 2.7167, 22.531558], [-1.946613, 5.24292, 22.527752], [-0.386324, 3.434832, 0.568191], [0.402664, 0.906161, 0.545962], [1.94633, 7.726669, 1.674679], [2.743206, 5.240768, 1.724226], [-0.350492, 1.952316, 2.816364], [0.423596, 4.518016, 2.815075], [1.922494, 6.255448, 4.023585], [-1.926768, 3.789987, 4.069087], [-0.395755, 0.571575, 5.09403], [0.455104, 3.063901, 5.150123], [-0.404581, 1.281001, 16.763496], [-4.26915, 3.804063, 16.763147], [-2.739223, 5.590656, 15.517844], [-1.935596, 3.067044, 15.517442], [-0.405289, -0.167228, 14.446743], [0.412727, 7.402135, 14.447389], [-2.73218, 4.155461, 13.265882], [-1.944792, 6.678836, 13.265074], [-0.388416, 8.489344, 12.159236], [0.394955, 0.919078, 12.158652], [-2.729833, 2.695177, 10.992814], [-1.945823, 5.218607, 10.996598], [-0.391298, 7.027628, 9.882537], [-4.285409, 4.501508, 9.883608], [-2.744953, 6.312333, 8.708533], [-1.930945, 3.781186, 8.708101], [-0.399411, 0.536983, 7.628352], [0.4168, 8.10849, 7.629168], [-2.773243, 4.898806, 6.432753], [-1.9269, 2.323716, 6.442392]]}, "relaxed_by_dft_angstrom": {"symbols": ["Ru", "Ru", "Ru", "Ru", "Ru", "Ru", "Ru", "Ru", "Ru", "Ru", "Ru", "Ru", "Ru", "Ru", "Ru", "Ru", "Ru", "Ru", "Ru", "Ru", "Ru", "Ru", "Ru", "Ru", "Ru", "Ru", "Ru", "Ru", "Ru", "Ru", "Ru", "Ru", "Ru", "Ru", "Ru", "Ru", "Ru", "Ru", "Ru", "Ru", "Ru", "Ru", "Ru", "Ru", "Ru", "Ru", "Ru", "Ru", "Ru", "Ru", "Ru", "Ru", "Ru", "Ru", "Ru", "Ru", "Ru", "Hf", "Ru", "Ru", "Ru", "Ru", "Ru", "Ru", "Ru", "Ru", "Ru", "Ru", "Ru", "Ru", "Ru", "Ru", "Ru", "Ru", "Ru", "Ru", "Ru", "Ru", "Ru", "Ru"], "cell": [[4.682946, 5.046903, 0.0], [-4.682946, 5.046903, 0.0], [0.0, -1.429956, 23.09771]], "positions": [[1.943835, 5.596745, 18.008028], [-1.932128, 3.074678, 18.009106], [-0.404093, -0.160261, 19.077103], [0.413527, 2.364192, 19.078732], [1.952464, 4.164757, 20.252678], [-1.940218, 1.650019, 20.255775], [-0.385092, 3.443712, 21.370438], [0.395744, 0.922994, 21.373291], [-2.723392, 2.703888, 22.521357], [2.749606, 5.228033, 22.514628], [-0.38096, 8.47419, 0.555468], [0.388562, 5.938927, 0.556159], [1.963695, 2.701909, 1.715335], [-1.930394, 5.240192, 1.680594], [-0.380425, 7.032016, 2.854811], [-4.305863, 4.493534, 2.831114], [-2.73552, 6.363851, 4.039922], [2.771402, 3.791501, 4.027945], [-0.347566, 5.650508, 5.134863], [0.353642, 8.14878, 5.139554], [-0.403069, 6.327988, 16.762138], [0.412074, 3.80356, 16.760305], [1.942089, 5.592981, 15.516171], [2.74804, 3.071116, 15.518092], [-0.406231, 4.883569, 14.448678], [0.413618, 2.359345, 14.447735], [1.951652, 4.159174, 13.265452], [-1.945178, 1.635414, 13.265942], [-0.388943, 3.444687, 12.159168], [0.394456, 5.968034, 12.15972], [1.949495, 2.698183, 10.991122], [2.734725, 5.219822, 10.992014], [-0.391643, 1.984571, 9.886581], [0.397132, 4.51262, 9.88191], [1.935275, 6.305071, 8.704745], [2.751152, 3.79087, 8.713539], [-0.412116, 5.596625, 7.62762], [0.386426, 3.07744, 7.626035], [1.948908, 4.863515, 6.379903], [-1.921369, 7.378734, 6.367596], [-2.739751, 5.598466, 18.011191], [2.75057, 3.074713, 18.008218], [-0.404067, 4.889932, 19.083358], [0.414724, 7.408841, 19.081793], [-2.729992, 4.169297, 20.253554], [-1.93831, 6.68773, 20.261259], [4.298977, 3.452068, 21.381374], [0.398864, 5.972233, 21.370553], [1.954049, 2.716703, 22.530116], [-1.944718, 5.249253, 22.532783], [-0.385633, 3.435197, 0.572657], [0.40182, 0.898519, 0.542168], [1.952546, 7.722211, 1.674132], [2.744081, 5.241957, 1.727304], [-0.355302, 1.946751, 2.819251], [0.416422, 4.51164, 2.817772], [1.925034, 6.257397, 4.019272], [-1.933844, 3.778563, 4.060222], [-0.396929, 0.563104, 5.105651], [0.463156, 3.049288, 5.152782], [-0.404039, 1.281705, 16.763877], [-4.269804, 3.804689, 16.761327], [-2.738961, 5.594101, 15.518191], [-1.936005, 3.070007, 15.516401], [-0.406227, -0.163552, 14.447326], [0.412172, 7.406498, 14.4466], [-2.732903, 4.158972, 13.265492], [-1.94592, 6.681512, 13.264129], [-0.388475, 8.491183, 12.159926], [0.394128, 0.923133, 12.157285], [-2.732871, 2.700817, 10.991367], [-1.946445, 5.222291, 10.99667], [-0.392476, 7.035945, 9.882324], [-4.287825, 4.509111, 9.8858], [-2.747079, 6.316283, 8.704286], [-1.932622, 3.787443, 8.705737], [-0.401674, 0.541954, 7.62885], [0.415275, 8.118186, 7.627827], [-2.762071, 4.899023, 6.42683], [-1.934296, 2.323503, 6.436548]]}}, {"cell": "clean Σ7(0001) twist boundary", "k_mesh": [5, 5, 1], "energy_eV": -494812.4085025816, "stress_GPa": [[0.6578, 0.0154, 0.0758], [0.0154, 0.58, 0.4806], [0.0758, 0.4806, -0.583]], "total_site_moment_bohr_magnetons": 0.0, "start_made_by": "relaxation in the learned potential PET-OMat", "start_angstrom": {"symbols": ["Ru", "Ru", "Ru", "Ru", "Ru", "Ru", "Ru", "Ru", "Ru", "Ru", "Ru", "Ru", "Ru", "Ru", "Ru", "Ru", "Ru", "Ru", "Ru", "Ru", "Ru", "Ru", "Ru", "Ru", "Ru", "Ru", "Ru", "Ru", "Ru", "Ru", "Ru", "Ru", "Ru", "Ru", "Ru", "Ru", "Ru", "Ru", "Ru", "Ru", "Ru", "Ru", "Ru", "Ru", "Ru", "Ru", "Ru", "Ru", "Ru", "Ru", "Ru", "Ru", "Ru", "Ru", "Ru", "Ru", "Ru", "Ru", "Ru", "Ru", "Ru", "Ru", "Ru", "Ru", "Ru", "Ru", "Ru", "Ru", "Ru", "Ru", "Ru", "Ru", "Ru", "Ru", "Ru", "Ru", "Ru", "Ru", "Ru", "Ru", "Ru", "Ru", "Ru", "Ru"], "cell": [[6.75925, 2.341473, 0.0], [1.35185, 7.024419, 0.0], [0.225308, 2.809767, 25.827049]], "positions": [[0.902868, 3.211576, 22.634739], [6.273424, 4.771866, 20.570507], [2.272997, 5.568204, 22.641307], [0.995891, 4.755861, 20.528429], [3.634771, 7.895809, 22.659712], [2.262351, 7.191777, 20.583], [4.953037, 10.230827, 22.644286], [3.587868, 9.466134, 20.482817], [4.951775, 5.563034, 22.679891], [3.578474, 4.743721, 20.551294], [6.321469, 7.865378, 22.657082], [4.992962, 7.099325, 20.512741], [7.659033, 10.244788, 22.645814], [6.302421, 9.418321, 20.603267], [0.686711, 0.401295, 1.081702], [7.665914, 11.79725, 24.779835], [2.037118, 2.747386, 1.080806], [0.915997, 4.772589, 24.774962], [3.38613, 5.085299, 1.077103], [2.259016, 7.119687, 24.779676], [4.741876, 7.427949, 1.081066], [3.609691, 9.457248, 24.762253], [4.742724, 2.742212, 1.099537], [3.611227, 4.769961, 24.778631], [6.094287, 5.078427, 1.082655], [4.96678, 7.113478, 24.78574], [7.437415, 7.425723, 1.085965], [6.316775, 9.451075, 24.780367], [2.073836, 7.429092, 5.292091], [7.447708, 8.988986, 3.225661], [2.058842, 2.777042, 5.256673], [0.695641, 1.953935, 3.215358], [3.355308, 5.101786, 5.345286], [2.030174, 4.332796, 3.208727], [4.771797, 7.448068, 5.310386], [3.399852, 6.637977, 3.18046], [4.764372, 2.740607, 5.386003], [3.401707, 1.964692, 3.215275], [6.095573, 5.000514, 5.281654], [4.718445, 4.304192, 3.206577], [7.356886, 7.44464, 5.325313], [6.078654, 6.628881, 3.219114], [1.527866, 5.028132, 16.110754], [6.664718, 7.181141, 18.223745], [4.035603, 4.066397, 16.116173], [2.498455, 3.848061, 18.25843], [7.931295, 10.066205, 16.132493], [6.378504, 9.893301, 18.171444], [3.668701, 6.715937, 16.137154], [2.118374, 6.446765, 18.192878], [6.184978, 5.710265, 16.138042], [4.672639, 5.524188, 18.300774], [3.288831, 9.412189, 16.096887], [0.430285, 2.116533, 18.216664], [5.777623, 8.407314, 16.131516], [4.251338, 8.155354, 18.227038], [1.547048, 5.052375, 11.862162], [6.749485, 7.171768, 13.999498], [4.0543, 4.053639, 11.860983], [2.508498, 3.827598, 13.985798], [7.913766, 10.072383, 11.869683], [6.371462, 9.851587, 13.999765], [3.662779, 6.722991, 11.852136], [2.12053, 6.497933, 13.99763], [6.176185, 5.726581, 11.863688], [4.634583, 5.501326, 14.008517], [1.924368, 2.37216, 11.861516], [0.383234, 2.151433, 13.992624], [5.788143, 8.395804, 11.874574], [4.242523, 8.169536, 14.001038], [1.635983, 5.043784, 7.643166], [6.769664, 7.19568, 9.746989], [4.04586, 4.058929, 7.639888], [2.518893, 3.815795, 9.731402], [7.87046, 10.105978, 7.635613], [5.010824, 2.811502, 9.765272], [3.630803, 6.701983, 7.554616], [2.112703, 6.516207, 9.725546], [6.170389, 5.782035, 7.66414], [4.627182, 5.50647, 9.725727], [1.912656, 2.330351, 7.690208], [0.361871, 2.15711, 9.729363], [5.796156, 8.373907, 7.608014], [4.259148, 8.157594, 9.742872]]}, "relaxed_by_dft_angstrom": {"symbols": ["Ru", "Ru", "Ru", "Ru", "Ru", "Ru", "Ru", "Ru", "Ru", "Ru", "Ru", "Ru", "Ru", "Ru", "Ru", "Ru", "Ru", "Ru", "Ru", "Ru", "Ru", "Ru", "Ru", "Ru", "Ru", "Ru", "Ru", "Ru", "Ru", "Ru", "Ru", "Ru", "Ru", "Ru", "Ru", "Ru", "Ru", "Ru", "Ru", "Ru", "Ru", "Ru", "Ru", "Ru", "Ru", "Ru", "Ru", "Ru", "Ru", "Ru", "Ru", "Ru", "Ru", "Ru", "Ru", "Ru", "Ru", "Ru", "Ru", "Ru", "Ru", "Ru", "Ru", "Ru", "Ru", "Ru", "Ru", "Ru", "Ru", "Ru", "Ru", "Ru", "Ru", "Ru", "Ru", "Ru", "Ru", "Ru", "Ru", "Ru", "Ru", "Ru", "Ru", "Ru"], "cell": [[6.75925, 2.341473, 0.0], [1.35185, 7.024419, 0.0], [0.225308, 2.809767, 25.827049]], "positions": [[0.908792, 3.205476, 22.630252], [6.289533, 4.764894, 20.567296], [2.272858, 5.557547, 22.635755], [0.986373, 4.737231, 20.539075], [3.629604, 7.889319, 22.662644], [2.272736, 7.161603, 20.574546], [4.957556, 10.221301, 22.638516], [3.597254, 9.46409, 20.501941], [4.958827, 5.553173, 22.67764], [3.583399, 4.739599, 20.54551], [6.322589, 7.866634, 22.65319], [4.987436, 7.086538, 20.51908], [7.662405, 10.235023, 22.640287], [6.300674, 9.409823, 20.586335], [0.688528, 0.401273, 1.095444], [7.66629, 11.79822, 24.766783], [2.039298, 2.750667, 1.087625], [0.918363, 4.769259, 24.771678], [3.388663, 5.08893, 1.098839], [2.262864, 7.117142, 24.771539], [4.740085, 7.43395, 1.097937], [3.609862, 9.453592, 24.751876], [4.745325, 2.746498, 1.110454], [3.615456, 4.765013, 24.762643], [6.093595, 5.081548, 1.091955], [4.967098, 7.110065, 24.763826], [7.437149, 7.429977, 1.088748], [6.317033, 9.448626, 24.774463], [2.062757, 7.436791, 5.297872], [7.445714, 8.995305, 3.231039], [2.064392, 2.788939, 5.275507], [0.695929, 1.963811, 3.220875], [3.366294, 5.114991, 5.339251], [2.032436, 4.332841, 3.21257], [4.76922, 7.453279, 5.315918], [3.395908, 6.647746, 3.182224], [4.759841, 2.743291, 5.36512], [3.399234, 1.97564, 3.221279], [6.088373, 5.031912, 5.288662], [4.727035, 4.310366, 3.203161], [7.369325, 7.462649, 5.316503], [6.082201, 6.64078, 3.224191], [1.530126, 5.043136, 16.115482], [6.673588, 7.184978, 18.225622], [4.039669, 4.070057, 16.118487], [2.489797, 3.851593, 18.252466], [7.925754, 10.073951, 16.134712], [6.375124, 9.906801, 18.189666], [3.66809, 6.725406, 16.140739], [2.125283, 6.468551, 18.201953], [6.18271, 5.722132, 16.143165], [4.661313, 5.544233, 18.273199], [3.285354, 9.416169, 16.100107], [0.416734, 2.141605, 18.21412], [5.780229, 8.416187, 16.133762], [4.257736, 8.169572, 18.232619], [1.549224, 5.049625, 11.85374], [6.744457, 7.173854, 14.006943], [4.054473, 4.050647, 11.844917], [2.507241, 3.82872, 14.003605], [7.910844, 10.067573, 11.860994], [6.368734, 9.854477, 14.011397], [3.661501, 6.720672, 11.840802], [2.120823, 6.497823, 14.005657], [6.172593, 5.725614, 11.855891], [4.633011, 5.502563, 14.019895], [1.923936, 2.368489, 11.849815], [0.383732, 2.155296, 13.99988], [5.786143, 8.393932, 11.855855], [4.23963, 8.171379, 14.016644], [1.622238, 5.03875, 7.640122], [6.764555, 7.179211, 9.741753], [4.036976, 4.044691, 7.632622], [2.513121, 3.805672, 9.728886], [7.878681, 10.081303, 7.640669], [5.010843, 2.807336, 9.762901], [3.637635, 6.68282, 7.584277], [2.112224, 6.502581, 9.719521], [6.159208, 5.759993, 7.656279], [4.624528, 5.495915, 9.721134], [1.912095, 2.314523, 7.671173], [0.364678, 2.149043, 9.725783], [5.803502, 8.370088, 7.613211], [4.252063, 8.153317, 9.739669]]}}, {"cell": "Σ7(0001) twist boundary with one Hf", "site": "in place of one Ru, 0.1 Å from site 4, 13 neighbours at 2.63–3.23 Å and the next at 3.80", "energy_from_the_grain_eV": -0.587, "k_mesh": [5, 5, 1], "energy_eV": -504656.04970618227, "stress_GPa": [[-0.9654, -0.1499, 0.1991], [-0.1499, -0.9744, 0.4367], [0.1991, 0.4367, -2.539]], "total_site_moment_bohr_magnetons": 0.0, "start_made_by": "relaxation in the learned potential PET-OMat", "start_angstrom": {"symbols": ["Ru", "Ru", "Ru", "Ru", "Ru", "Ru", "Ru", "Ru", "Ru", "Hf", "Ru", "Ru", "Ru", "Ru", "Ru", "Ru", "Ru", "Ru", "Ru", "Ru", "Ru", "Ru", "Ru", "Ru", "Ru", "Ru", "Ru", "Ru", "Ru", "Ru", "Ru", "Ru", "Ru", "Ru", "Ru", "Ru", "Ru", "Ru", "Ru", "Ru", "Ru", "Ru", "Ru", "Ru", "Ru", "Ru", "Ru", "Ru", "Ru", "Ru", "Ru", "Ru", "Ru", "Ru", "Ru", "Ru", "Ru", "Ru", "Ru", "Ru", "Ru", "Ru", "Ru", "Ru", "Ru", "Ru", "Ru", "Ru", "Ru", "Ru", "Ru", "Ru", "Ru", "Ru", "Ru", "Ru", "Ru", "Ru", "Ru", "Ru", "Ru", "Ru", "Ru", "Ru"], "cell": [[6.75925, 2.341473, 0.0], [1.35185, 7.024419, 0.0], [0.225308, 2.809767, 25.827049]], "positions": [[0.941868, 3.208263, 22.657573], [6.350665, 4.768424, 20.595335], [2.263485, 5.559262, 22.711247], [0.930983, 4.74428, 20.573368], [3.635964, 7.870821, 22.672883], [2.266826, 7.207367, 20.575706], [4.97315, 10.191424, 22.697268], [3.574275, 9.413434, 20.50085], [4.980548, 5.559842, 22.722912], [3.628574, 4.75249, 20.440841], [6.330913, 7.860643, 22.700439], [5.027929, 7.142142, 20.516872], [7.66509, 10.239664, 22.667494], [6.365257, 9.369971, 20.610898], [0.699159, 0.394006, 1.120144], [7.683195, 11.792721, 24.800266], [2.05003, 2.743438, 1.111618], [0.922455, 4.756025, 24.816737], [3.395813, 5.078406, 1.12386], [2.271163, 7.119616, 24.804689], [4.748048, 7.429085, 1.121688], [3.614191, 9.436694, 24.791591], [4.751442, 2.738182, 1.133525], [3.626036, 4.757063, 24.776293], [6.101151, 5.074373, 1.122041], [4.972219, 7.108469, 24.804002], [7.443006, 7.424981, 1.113119], [6.33216, 9.441518, 24.814659], [2.068359, 7.428975, 5.312189], [7.452527, 8.988676, 3.249393], [2.074177, 2.781978, 5.290112], [0.704787, 1.956629, 3.240466], [3.371753, 5.110619, 5.350397], [2.038478, 4.325694, 3.232792], [4.776123, 7.445052, 5.331043], [3.40422, 6.641027, 3.202169], [4.766823, 2.739226, 5.378663], [3.407433, 1.967741, 3.239109], [6.096663, 5.020898, 5.305556], [4.734212, 4.302799, 3.224524], [7.375268, 7.456158, 5.329626], [6.089029, 6.633277, 3.243449], [1.522225, 5.06351, 16.085006], [6.69469, 7.181774, 18.205445], [4.034979, 4.067902, 16.105102], [2.440488, 3.821792, 18.175294], [7.913376, 10.075058, 16.132014], [6.353326, 9.913055, 18.212767], [3.652066, 6.742622, 16.11903], [2.121403, 6.46365, 18.204814], [6.190566, 5.725164, 16.108083], [4.699057, 5.571875, 18.156434], [3.280586, 9.412581, 16.07265], [0.418178, 2.140571, 18.210133], [5.779673, 8.427102, 16.124182], [4.255902, 8.167231, 18.222318], [1.542568, 5.058206, 11.846424], [6.737475, 7.184567, 13.993119], [4.048539, 4.058038, 11.839378], [2.501499, 3.837098, 13.989108], [7.903467, 10.075753, 11.853795], [6.362168, 9.861847, 14.002555], [3.655088, 6.729315, 11.834304], [2.113383, 6.507978, 13.990836], [6.166027, 5.734223, 11.84912], [4.624762, 5.509596, 14.005321], [1.916786, 2.3765, 11.844484], [0.374936, 2.158723, 13.989757], [5.779677, 8.403136, 11.847944], [4.236115, 8.179753, 14.005286], [1.618514, 5.047956, 7.645854], [6.758949, 7.187277, 9.740143], [4.032409, 4.049678, 7.638643], [2.507091, 3.813655, 9.728961], [7.87265, 10.09038, 7.642982], [5.005263, 2.815577, 9.761379], [3.633093, 6.690354, 7.590588], [2.106023, 6.511819, 9.720009], [6.150309, 5.771573, 7.658088], [4.618273, 5.503593, 9.721443], [1.905198, 2.322672, 7.676272], [0.357181, 2.158031, 9.725861], [5.796636, 8.377311, 7.620866], [4.245108, 8.161447, 9.738862]]}, "relaxed_by_dft_angstrom": {"symbols": ["Ru", "Ru", "Ru", "Ru", "Ru", "Ru", "Ru", "Ru", "Ru", "Hf", "Ru", "Ru", "Ru", "Ru", "Ru", "Ru", "Ru", "Ru", "Ru", "Ru", "Ru", "Ru", "Ru", "Ru", "Ru", "Ru", "Ru", "Ru", "Ru", "Ru", "Ru", "Ru", "Ru", "Ru", "Ru", "Ru", "Ru", "Ru", "Ru", "Ru", "Ru", "Ru", "Ru", "Ru", "Ru", "Ru", "Ru", "Ru", "Ru", "Ru", "Ru", "Ru", "Ru", "Ru", "Ru", "Ru", "Ru", "Ru", "Ru", "Ru", "Ru", "Ru", "Ru", "Ru", "Ru", "Ru", "Ru", "Ru", "Ru", "Ru", "Ru", "Ru", "Ru", "Ru", "Ru", "Ru", "Ru", "Ru", "Ru", "Ru", "Ru", "Ru", "Ru", "Ru"], "cell": [[6.75925, 2.341473, 0.0], [1.35185, 7.024419, 0.0], [0.225308, 2.809767, 25.827049]], "positions": [[0.938017, 3.210332, 22.653917], [6.344339, 4.764268, 20.577563], [2.264758, 5.561314, 22.708998], [0.918778, 4.751323, 20.568285], [3.636507, 7.878295, 22.67326], [2.262534, 7.204451, 20.592698], [4.969048, 10.20346, 22.701073], [3.565847, 9.411476, 20.487018], [4.975678, 5.561622, 22.72023], [3.620808, 4.743989, 20.436734], [6.328262, 7.861933, 22.709891], [5.027711, 7.141112, 20.517995], [7.663728, 10.246005, 22.670368], [6.351165, 9.378823, 20.623948], [0.702578, 0.39622, 1.110957], [7.684249, 11.796556, 24.796947], [2.050474, 2.748124, 1.116032], [0.922295, 4.758288, 24.818898], [3.397759, 5.081939, 1.116923], [2.271328, 7.119486, 24.804114], [4.752482, 7.430094, 1.121074], [3.613319, 9.440631, 24.791511], [4.757746, 2.74147, 1.132885], [3.6244, 4.761221, 24.774096], [6.104845, 5.078217, 1.123675], [4.968063, 7.11312, 24.81032], [7.447355, 7.429676, 1.108424], [6.333555, 9.444403, 24.815492], [2.076218, 7.433394, 5.312874], [7.459994, 8.992938, 3.249536], [2.086945, 2.790834, 5.295572], [0.712835, 1.960019, 3.24437], [3.382596, 5.113608, 5.34803], [2.042896, 4.331104, 3.233858], [4.78393, 7.448937, 5.333674], [3.408084, 6.643553, 3.202125], [4.778407, 2.743787, 5.382359], [3.411952, 1.970736, 3.229342], [6.106542, 5.025007, 5.300976], [4.738884, 4.305879, 3.228299], [7.38152, 7.462068, 5.32844], [6.095636, 6.636756, 3.245883], [1.522734, 5.065537, 16.08539], [6.696268, 7.175873, 18.208354], [4.039325, 4.063935, 16.113459], [2.436807, 3.817463, 18.179986], [7.914329, 10.072699, 16.129129], [6.364441, 9.892536, 18.21257], [3.649367, 6.736685, 16.118612], [2.121307, 6.458694, 18.214387], [6.188293, 5.719169, 16.104783], [4.698162, 5.572388, 18.181325], [3.282033, 9.415103, 16.07123], [0.423916, 2.137831, 18.205523], [5.777664, 8.419208, 16.121352], [4.255087, 8.16263, 18.214375], [1.540572, 5.05672, 11.848283], [6.738251, 7.183561, 13.992417], [4.045935, 4.054939, 11.843952], [2.501638, 3.835449, 13.988129], [7.901466, 10.073939, 11.85281], [6.362195, 9.862567, 14.000233], [3.653649, 6.727908, 11.834303], [2.113096, 6.507748, 13.992062], [6.164464, 5.732138, 11.848553], [4.623593, 5.508005, 14.006562], [1.914082, 2.373302, 11.843915], [0.373772, 2.158099, 13.986298], [5.778437, 8.399531, 11.847579], [4.235337, 8.177809, 14.00254], [1.614978, 5.044674, 7.644386], [6.756787, 7.185683, 9.73765], [4.028093, 4.046412, 7.640352], [2.502577, 3.809802, 9.726347], [7.868181, 10.08365, 7.642823], [5.000859, 2.814844, 9.76113], [3.631801, 6.688116, 7.588414], [2.103437, 6.508924, 9.719941], [6.142137, 5.769591, 7.659], [4.614035, 5.501066, 9.722127], [1.897381, 2.312317, 7.672581], [0.353171, 2.155359, 9.724356], [5.794173, 8.372785, 7.618203], [4.243249, 8.160137, 9.737975]]}}, {"cell": "Σ7(0001) twist boundary with one Hf", "site": "in place of one Ru, 0.1 Å from site 3, 13 neighbours at 2.53–3.29 Å and the next at 3.73", "energy_from_the_grain_eV": -0.562, "k_mesh": [5, 5, 1], "energy_eV": -504656.0259445902, "stress_GPa": [[-1.0532, 0.0165, -0.2306], [0.0165, -0.8161, 0.3683], [-0.2306, 0.3683, -2.5061]], "total_site_moment_bohr_magnetons": 0.0, "start_made_by": "relaxation in the learned potential PET-OMat", "start_angstrom": {"symbols": ["Ru", "Ru", "Ru", "Ru", "Ru", "Ru", "Ru", "Ru", "Ru", "Ru", "Ru", "Ru", "Ru", "Ru", "Ru", "Ru", "Ru", "Ru", "Ru", "Ru", "Ru", "Ru", "Ru", "Ru", "Ru", "Ru", "Ru", "Ru", "Ru", "Ru", "Ru", "Ru", "Ru", "Ru", "Ru", "Ru", "Ru", "Ru", "Ru", "Ru", "Ru", "Ru", "Ru", "Ru", "Ru", "Ru", "Ru", "Ru", "Ru", "Ru", "Ru", "Ru", "Ru", "Ru", "Ru", "Ru", "Ru", "Ru", "Ru", "Ru", "Ru", "Ru", "Ru", "Ru", "Ru", "Ru", "Ru", "Ru", "Ru", "Ru", "Hf", "Ru", "Ru", "Ru", "Ru", "Ru", "Ru", "Ru", "Ru", "Ru", "Ru", "Ru", "Ru", "Ru"], "cell": [[6.75925, 2.341473, 0.0], [1.35185, 7.024419, 0.0], [0.225308, 2.809767, 25.827049]], "positions": [[0.966411, 3.220097, 22.628692], [6.345082, 4.786316, 20.575689], [2.328044, 5.568348, 22.6324], [1.037204, 4.755433, 20.52472], [3.688267, 7.898381, 22.668675], [2.341493, 7.168366, 20.573115], [5.018986, 10.227521, 22.637532], [3.659649, 9.482714, 20.530639], [5.013037, 5.564744, 22.673799], [3.632045, 4.735259, 20.548947], [6.379519, 7.87768, 22.656996], [5.040964, 7.094184, 20.523161], [7.728321, 10.246121, 22.639108], [6.376639, 9.420551, 20.593214], [0.74619, 0.414351, 1.081738], [7.723801, 11.808752, 24.759274], [2.097796, 2.757693, 1.079481], [0.977728, 4.779745, 24.762447], [3.448343, 5.099135, 1.088078], [2.32227, 7.125692, 24.767147], [4.792824, 7.443754, 1.083297], [3.667219, 9.464085, 24.747642], [4.799557, 2.755633, 1.097616], [3.672412, 4.774568, 24.754298], [6.156628, 5.086529, 1.082349], [5.02613, 7.11953, 24.760166], [7.497896, 7.439554, 1.074974], [6.377071, 9.458981, 24.768648], [2.111819, 7.429268, 5.334745], [7.509129, 9.025482, 3.197771], [2.141886, 2.818837, 5.297964], [0.765614, 1.967244, 3.227159], [3.463997, 5.117882, 5.281985], [2.102675, 4.330604, 3.193235], [4.812313, 7.432586, 5.295446], [3.442783, 6.66644, 3.165239], [4.815447, 2.754777, 5.35898], [3.45195, 1.981414, 3.208963], [6.148476, 5.04233, 5.279178], [4.794783, 4.312016, 3.185875], [7.390408, 7.463561, 5.195721], [6.12795, 6.636695, 3.179207], [1.478182, 5.035552, 16.126369], [6.629826, 7.175335, 18.241881], [3.984495, 4.064048, 16.135291], [2.441054, 3.845371, 18.270733], [7.865985, 10.063446, 16.152285], [6.307192, 9.890689, 18.201878], [3.609652, 6.715434, 16.162287], [2.055082, 6.466465, 18.217075], [6.131492, 5.715484, 16.161699], [4.614891, 5.549867, 18.270073], [3.235475, 9.40983, 16.125043], [0.368814, 2.125994, 18.218484], [5.725592, 8.402942, 16.154068], [4.197989, 8.151819, 18.26357], [1.493856, 5.039634, 11.862921], [6.692404, 7.165606, 14.029158], [4.008028, 4.039313, 11.881481], [2.451581, 3.822088, 14.025317], [7.853163, 10.068281, 11.89432], [6.315214, 9.844245, 14.034726], [3.617164, 6.712666, 11.883592], [2.064478, 6.488282, 14.027269], [6.110135, 5.711715, 11.891269], [4.576608, 5.493628, 14.041424], [1.867336, 2.356821, 11.888397], [0.331456, 2.149745, 14.024248], [5.727059, 8.393304, 11.894513], [4.184609, 8.163138, 14.047779], [1.560825, 5.038112, 7.547374], [6.679986, 7.170943, 9.799101], [4.039927, 4.013983, 7.631722], [2.466784, 3.780383, 9.779151], [7.808043, 10.136023, 7.641432], [4.973583, 2.791129, 9.786394], [3.664909, 6.72776, 7.601908], [2.063265, 6.517953, 9.79636], [6.073351, 5.72988, 7.684477], [4.546035, 5.477789, 9.746316], [1.837558, 2.240473, 7.673244], [0.312969, 2.158375, 9.754741], [5.725375, 8.385068, 7.607499], [4.198938, 8.149839, 9.769801]]}, "relaxed_by_dft_angstrom": {"symbols": ["Ru", "Ru", "Ru", "Ru", "Ru", "Ru", "Ru", "Ru", "Ru", "Ru", "Ru", "Ru", "Ru", "Ru", "Ru", "Ru", "Ru", "Ru", "Ru", "Ru", "Ru", "Ru", "Ru", "Ru", "Ru", "Ru", "Ru", "Ru", "Ru", "Ru", "Ru", "Ru", "Ru", "Ru", "Ru", "Ru", "Ru", "Ru", "Ru", "Ru", "Ru", "Ru", "Ru", "Ru", "Ru", "Ru", "Ru", "Ru", "Ru", "Ru", "Ru", "Ru", "Ru", "Ru", "Ru", "Ru", "Ru", "Ru", "Ru", "Ru", "Ru", "Ru", "Ru", "Ru", "Ru", "Ru", "Ru", "Ru", "Ru", "Ru", "Hf", "Ru", "Ru", "Ru", "Ru", "Ru", "Ru", "Ru", "Ru", "Ru", "Ru", "Ru", "Ru", "Ru"], "cell": [[6.75925, 2.341473, 0.0], [1.35185, 7.024419, 0.0], [0.225308, 2.809767, 25.827049]], "positions": [[0.96287, 3.21401, 22.629592], [6.34593, 4.775275, 20.576587], [2.327277, 5.560835, 22.632942], [1.043036, 4.743136, 20.527744], [3.687333, 7.89153, 22.66471], [2.334878, 7.160466, 20.580038], [5.01655, 10.222963, 22.636865], [3.656375, 9.474239, 20.519383], [5.011809, 5.558228, 22.671039], [3.633589, 4.732061, 20.54887], [6.377273, 7.871171, 22.659035], [5.040448, 7.088129, 20.519903], [7.722296, 10.238891, 22.64198], [6.373471, 9.410388, 20.591593], [0.738679, 0.407846, 1.081165], [7.718064, 11.802716, 24.760272], [2.087775, 2.752381, 1.077727], [0.973546, 4.7742, 24.763436], [3.439328, 5.092666, 1.086339], [2.319338, 7.120065, 24.770352], [4.78588, 7.437011, 1.08193], [3.66263, 9.459255, 24.748533], [4.790702, 2.749067, 1.095804], [3.668399, 4.768599, 24.757161], [6.148107, 5.076657, 1.078046], [5.021604, 7.113512, 24.762293], [7.48956, 7.433744, 1.076989], [6.371543, 9.451783, 24.769094], [2.104494, 7.421749, 5.335253], [7.501725, 9.017715, 3.197474], [2.119396, 2.79059, 5.289316], [0.751048, 1.958408, 3.22431], [3.448388, 5.112868, 5.292029], [2.087224, 4.323397, 3.20138], [4.800732, 7.423519, 5.29568], [3.432667, 6.658794, 3.166555], [4.802714, 2.75412, 5.35625], [3.445765, 1.971912, 3.20765], [6.132298, 5.028988, 5.277201], [4.777051, 4.30802, 3.184451], [7.362566, 7.462769, 5.207752], [6.121557, 6.623605, 3.178493], [1.48007, 5.040775, 16.115084], [6.625615, 7.18174, 18.250515], [3.987624, 4.068753, 16.133067], [2.439955, 3.850859, 18.270907], [7.869866, 10.071934, 16.155192], [6.308997, 9.900396, 18.204944], [3.614016, 6.721232, 16.163117], [2.059133, 6.468656, 18.218377], [6.133113, 5.721909, 16.163625], [4.61178, 5.55447, 18.273442], [3.238163, 9.416659, 16.126131], [0.368818, 2.136725, 18.219999], [5.728651, 8.412586, 16.159658], [4.200563, 8.157348, 18.249842], [1.499853, 5.047308, 11.859295], [6.696484, 7.171692, 14.029917], [4.01684, 4.047928, 11.882027], [2.457312, 3.827824, 14.023247], [7.861934, 10.074476, 11.894633], [6.321217, 9.850304, 14.027329], [3.627009, 6.720012, 11.885532], [2.069866, 6.497513, 14.030632], [6.119753, 5.719383, 11.888178], [4.583511, 5.499197, 14.030988], [1.87229, 2.364123, 11.895], [0.33427, 2.157345, 14.020023], [5.737105, 8.405812, 11.897991], [4.191829, 8.170117, 14.045474], [1.585195, 5.036072, 7.539612], [6.698745, 7.181541, 9.801344], [4.062338, 4.025913, 7.623847], [2.475681, 3.796276, 9.78423], [7.816559, 10.141316, 7.652632], [4.97697, 2.801497, 9.781322], [3.67545, 6.748315, 7.603302], [2.073227, 6.521032, 9.794284], [6.092568, 5.729471, 7.672755], [4.560521, 5.487662, 9.745263], [1.857243, 2.259579, 7.687446], [0.32232, 2.16632, 9.752341], [5.732419, 8.385077, 7.606351], [4.210328, 8.156883, 9.779872]]}}, {"cell": "Σ7(0001) twist boundary with one Hf", "site": "in place of one Ru, 0.1 Å from site 6, 13 neighbours at 2.54–3.29 Å and the next at 3.77", "energy_from_the_grain_eV": -0.553, "k_mesh": [5, 5, 1], "energy_eV": -504656.01707054954, "stress_GPa": [[-1.0731, 0.0261, 0.4611], [0.0261, -0.8248, 0.2346], [0.4611, 0.2346, -2.484]], "total_site_moment_bohr_magnetons": 0.0, "start_made_by": "relaxation in the learned potential PET-OMat", "start_angstrom": {"symbols": ["Ru", "Hf", "Ru", "Ru", "Ru", "Ru", "Ru", "Ru", "Ru", "Ru", "Ru", "Ru", "Ru", "Ru", "Ru", "Ru", "Ru", "Ru", "Ru", "Ru", "Ru", "Ru", "Ru", "Ru", "Ru", "Ru", "Ru", "Ru", "Ru", "Ru", "Ru", "Ru", "Ru", "Ru", "Ru", "Ru", "Ru", "Ru", "Ru", "Ru", "Ru", "Ru", "Ru", "Ru", "Ru", "Ru", "Ru", "Ru", "Ru", "Ru", "Ru", "Ru", "Ru", "Ru", "Ru", "Ru", "Ru", "Ru", "Ru", "Ru", "Ru", "Ru", "Ru", "Ru", "Ru", "Ru", "Ru", "Ru", "Ru", "Ru", "Ru", "Ru", "Ru", "Ru", "Ru", "Ru", "Ru", "Ru", "Ru", "Ru", "Ru", "Ru", "Ru", "Ru"], "cell": [[6.75925, 2.341473, 0.0], [1.35185, 7.024419, 0.0], [0.225308, 2.809767, 25.827049]], "positions": [[0.996601, 3.185962, 22.699181], [6.29406, 4.781843, 20.459994], [2.336632, 5.518139, 22.677171], [1.039452, 4.770464, 20.546488], [3.678127, 7.871318, 22.696581], [2.361613, 7.065942, 20.60561], [5.040713, 10.188981, 22.643192], [3.691581, 9.444297, 20.510842], [5.015038, 5.524008, 22.722857], [3.576405, 4.702668, 20.544806], [6.380118, 7.817324, 22.687253], [4.997564, 7.133586, 20.528578], [7.735184, 10.169731, 22.703909], [6.340891, 9.339882, 20.585057], [0.751456, 0.362268, 1.118936], [7.73372, 11.759962, 24.776569], [2.107884, 2.713257, 1.116737], [0.982102, 4.739206, 24.811262], [3.452463, 5.053996, 1.124465], [2.336546, 7.07752, 24.814522], [4.809874, 7.397299, 1.118617], [3.688231, 9.418661, 24.791178], [4.812913, 2.709814, 1.132539], [3.680144, 4.722374, 24.798893], [6.159592, 5.040848, 1.117029], [5.02803, 7.080044, 24.797473], [7.503348, 7.394426, 1.110169], [6.376666, 9.40563, 24.807731], [2.11031, 7.401287, 5.316966], [7.506564, 8.960664, 3.245558], [2.144694, 2.74871, 5.291587], [0.764935, 1.925125, 3.239524], [3.426675, 5.086511, 5.33851], [2.096192, 4.294209, 3.239165], [4.830529, 7.400364, 5.338737], [3.460805, 6.6174, 3.20076], [4.821053, 2.725022, 5.388238], [3.468681, 1.931593, 3.237028], [6.164726, 4.984513, 5.311233], [4.795187, 4.274968, 3.229762], [7.440314, 7.423343, 5.310228], [6.144966, 6.600982, 3.23667], [1.472952, 5.077926, 16.104095], [6.637394, 7.1964, 18.242146], [3.975721, 4.103227, 16.104875], [2.436532, 3.882222, 18.259293], [7.844894, 10.098946, 16.104104], [6.309615, 9.957665, 18.198907], [3.601424, 6.766816, 16.119819], [2.041791, 6.526195, 18.183624], [6.119265, 5.769083, 16.126243], [4.559979, 5.607427, 18.204657], [3.245691, 9.45757, 16.058603], [0.417187, 2.160286, 18.114633], [5.731435, 8.450098, 16.131426], [4.214017, 8.197004, 18.229752], [1.489915, 5.08415, 11.84754], [6.686844, 7.20995, 13.999093], [3.996535, 4.083642, 11.839988], [2.449779, 3.867444, 13.991349], [7.853938, 10.102091, 11.856691], [6.306772, 9.888143, 13.997771], [3.604997, 6.755347, 11.833984], [2.060485, 6.53079, 13.993019], [6.114408, 5.762497, 11.849664], [4.573818, 5.538018, 14.004901], [1.865536, 2.40362, 11.844752], [0.323361, 2.191493, 13.988497], [5.728874, 8.427578, 11.846234], [4.187645, 8.203018, 14.006104], [1.568515, 5.079418, 7.6558], [6.709104, 7.211176, 9.731929], [3.983804, 4.056575, 7.645611], [2.455828, 3.838406, 9.730375], [7.833506, 10.115173, 7.629336], [4.961906, 2.84319, 9.763729], [3.59812, 6.719773, 7.586424], [2.057826, 6.54199, 9.725047], [6.084604, 5.809669, 7.64533], [4.566687, 5.525747, 9.722066], [1.845677, 2.351507, 7.675513], [0.301152, 2.184323, 9.728294], [5.741143, 8.402503, 7.63425], [4.189917, 8.189038, 9.734954]]}, "relaxed_by_dft_angstrom": {"symbols": ["Ru", "Hf", "Ru", "Ru", "Ru", "Ru", "Ru", "Ru", "Ru", "Ru", "Ru", "Ru", "Ru", "Ru", "Ru", "Ru", "Ru", "Ru", "Ru", "Ru", "Ru", "Ru", "Ru", "Ru", "Ru", "Ru", "Ru", "Ru", "Ru", "Ru", "Ru", "Ru", "Ru", "Ru", "Ru", "Ru", "Ru", "Ru", "Ru", "Ru", "Ru", "Ru", "Ru", "Ru", "Ru", "Ru", "Ru", "Ru", "Ru", "Ru", "Ru", "Ru", "Ru", "Ru", "Ru", "Ru", "Ru", "Ru", "Ru", "Ru", "Ru", "Ru", "Ru", "Ru", "Ru", "Ru", "Ru", "Ru", "Ru", "Ru", "Ru", "Ru", "Ru", "Ru", "Ru", "Ru", "Ru", "Ru", "Ru", "Ru", "Ru", "Ru", "Ru", "Ru"], "cell": [[6.75925, 2.341473, 0.0], [1.35185, 7.024419, 0.0], [0.225308, 2.809767, 25.827049]], "positions": [[0.979353, 3.19378, 22.701047], [6.279704, 4.785444, 20.454571], [2.32592, 5.533248, 22.687889], [1.033767, 4.77658, 20.558169], [3.667953, 7.880269, 22.686954], [2.329575, 7.088008, 20.606067], [5.024421, 10.201035, 22.650968], [3.679366, 9.446695, 20.498476], [5.003148, 5.533748, 22.723586], [3.558963, 4.7174, 20.551719], [6.366314, 7.828289, 22.687546], [4.98545, 7.146206, 20.524827], [7.722104, 10.186255, 22.709632], [6.321699, 9.356126, 20.593387], [0.749095, 0.370939, 1.121822], [7.726442, 11.768846, 24.77457], [2.103574, 2.719212, 1.118467], [0.973723, 4.749977, 24.807769], [3.452358, 5.061654, 1.116209], [2.3327, 7.089473, 24.823654], [4.807044, 7.401818, 1.112914], [3.68043, 9.426137, 24.79062], [4.807277, 2.718943, 1.134607], [3.671135, 4.730213, 24.804018], [6.156107, 5.045414, 1.110212], [5.017837, 7.089731, 24.799508], [7.498324, 7.39762, 1.114362], [6.370871, 9.415641, 24.807296], [2.121282, 7.406191, 5.32249], [7.509839, 8.965326, 3.23773], [2.15249, 2.752968, 5.290989], [0.767962, 1.93068, 3.243565], [3.436236, 5.085688, 5.340274], [2.100175, 4.299782, 3.243387], [4.832207, 7.402886, 5.333137], [3.463863, 6.619171, 3.201263], [4.833064, 2.728796, 5.391222], [3.467878, 1.935122, 3.237874], [6.168283, 4.982572, 5.307414], [4.795442, 4.279091, 3.234114], [7.441162, 7.425949, 5.319527], [6.146834, 6.602372, 3.238909], [1.483123, 5.064175, 16.106411], [6.651291, 7.186578, 18.237801], [3.988672, 4.089481, 16.111042], [2.457078, 3.874287, 18.253914], [7.861175, 10.086231, 16.100083], [6.334987, 9.941005, 18.205736], [3.617409, 6.755144, 16.113096], [2.068394, 6.510238, 18.18708], [6.131941, 5.755964, 16.127605], [4.574861, 5.580773, 18.224177], [3.254446, 9.445232, 16.055435], [0.440533, 2.137639, 18.112138], [5.742302, 8.438188, 16.125528], [4.225249, 8.185974, 18.220846], [1.491163, 5.080591, 11.84771], [6.695186, 7.201209, 13.996354], [3.998509, 4.078901, 11.841573], [2.458645, 3.860105, 13.986672], [7.855834, 10.096743, 11.856069], [6.312705, 9.879407, 13.997915], [3.608129, 6.749974, 11.833881], [2.066672, 6.521517, 13.990753], [6.115814, 5.757802, 11.851773], [4.582075, 5.527467, 14.007039], [1.865656, 2.398851, 11.842855], [0.331285, 2.183525, 13.987089], [5.729536, 8.422179, 11.845831], [4.196245, 8.192238, 13.998999], [1.560264, 5.078976, 7.652938], [6.707573, 7.209168, 9.729197], [3.980577, 4.061196, 7.642743], [2.452047, 3.835207, 9.728815], [7.820478, 10.116839, 7.629871], [4.956664, 2.840833, 9.763922], [3.594296, 6.725615, 7.586273], [2.055845, 6.538663, 9.724004], [6.081826, 5.809859, 7.650147], [4.564657, 5.523312, 9.718994], [1.835791, 2.344581, 7.670449], [0.299195, 2.181655, 9.726848], [5.734732, 8.401718, 7.62796], [4.186945, 8.186943, 9.731704]]}}], "run_times": ["r²SCAN lattice constants in the DFT code (2 atoms): 54 s on 16 vCPUs (Intel Xeon).", "r²SCAN equation of state in the DFT code (2 atoms): 19 s on 16 vCPUs (AMD EPYC).", "vibrations with the learned potential PET-OMat (96 atoms): 56 s on 16 vCPUs (AMD EPYC).", "search for sites, and vibrations, with the learned potential PET-OMat, 4 runs (80 to 96 atoms): 93 to 180 s each on 16 vCPUs (AMD EPYC).", "r²SCAN relaxation, 14 runs (80 to 96 atoms): 39 to 904 s each on 16 vCPUs (AMD EPYC, Intel Xeon).", "search for the boundary's structure with the learned potential PET-OMat, 3 runs (80 to 88 atoms): 65 to 67 s each on 16 vCPUs (AMD EPYC)."]}